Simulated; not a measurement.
{"series": "XPS shifts: single H atoms in oxygen vacancies in amorphous InGaZnO₄", "what_changes": "the site", "about": "These values are gathered from the members' own records, and the series may have further members that aren't given here. A pair of members is compared in the methods that have both. The methods disagree on it if two put it in opposite orders, each by more than any stated margin, and it's otherwise too close to tell if one is within that margin. Signs are counted likewise. A percentage is null where the mean size is within the margin. Agreement between methods doesn't show that they're right.", "quantities": [{"quantity": "the change from the perfect film in the mean initial-state shift of the O within 4 Å of the defect at charge −1 (with two electrons trapped on metals), in eV", "methods_and_checks": ["Plane-wave PAW DFT in VASP 6.6.1, with the potentials In_d, Ga_d_GW, Zn, O and H, at 450 eV, in a periodic amorphous cell of about 72 metal atoms, made self-consistent at the one k-point (¼, ¼, ¼). Each run begins with a rough one in PBEsol, which in a charged cell gives a BRMIX warning, as it starts from neutral atoms. Every run is a single point at a structure that r²SCAN relaxed in our DFT code, in a cell that a learned potential had quenched. A defect's structure is a minimum from a search about one site. It needn't be the lowest there, nor its charge the stable one. The cell has one defect for about 100 O, and a uniform background cancels any charge. Its O are matched to the perfect film's by the least movement, which also names any vacant site, and a distance from the defect is from the nearest of that site and its H. r²SCAN and LAK are meta-GGAs, and HSE06 is a screened hybrid. A shift is a core electron's binding energy, as XPS sees it, less its element's mean in the perfect cell. An initial-state shift has no hole, and is that of the depth of r²SCAN's 1s level, for the metals too. A shift with the hole comes from the cost in total energy of taking an electron from one atom's O 1s, In 3d, Ga 2p or Zn 2p shell and out of the cell, while the valence electrons relax, without spin, and the atoms and the other core electrons are held. That cost less the 1s level's depth is set against its mean over eight O, or two atoms of that metal, drawn at random from the perfect cell, and the difference is added to the initial-state shift. A defect's cell is aligned with the perfect one on the levels of the half of the atoms that lie furthest from the defect. The atoms described are any hydroxyl's O, the nearest metal to any H on metal and, where electrons are trapped, the nearby metal or pair of metals whose spheres gain most s electrons in r²SCAN. Beside an H, those must also match the metals that hold the electrons in our DFT code. If that leaves no O or no metal, the most changed one is added, which is that within 4 Å whose 1s level the defect moves most, up or down. In, Ga and Zn count as bonded to O within 2.65, 2.35 and 2.5 Å, and to H within 2.45, 2.2 and 2.25, and H to O within 1.3. An initial-state shift can have the wrong sign beside a defect: in our first 450 or so defects, r²SCAN's hole added 0.4 to 1.0 eV at a hydroxyl, and took 0.3 to 1.0 eV from a metal with trapped electrons, 0.2 ± 0.1 from a hydride's metal and 0.1 ± 0.2 from an O beside a vacancy. Beside a charged defect that was alone, with no free carriers, the shifts would be roughly 0.2 eV higher for each positive charge and lower for each negative one, which can be 100% of them, and that isn't added. The few drawn atoms leave the zero of the shifts with a hole unsure by about 0.04 eV, or 8% of a shift of 0.5 eV. In five defects' cells, a cutoff of 600 eV or four k-points moved r²SCAN's shifts by at most 0.01 eV, or 2% of their mean size. Between gases, such shifts were within about 5% of those of PySCF with all electrons, though each metal had only two or three gases. No larger cell was tried, and no second code has repeated a film. Against hydroxyls' measured O 1s shifts in eight crystalline hydroxides and oxyhydroxides, r²SCAN's were 14% (0.16 eV) off on average, mostly too small, which passes our bar of 25%. LAK's and HSE06's were 12% off. In amorphous InGaZnO₄, ZnGa₂O₄ and ZnAl₂O₄, seven separations of O 1s from a metal's line, less the same in that metal's own oxide, were 92% (0.23 eV) off in r²SCAN, which misses that bar, though the sources themselves scatter by 0.1 to 0.3 eV. The shifts of metal–metal bonds in GaSe and InSe had the right sign and were 33% too small, but are too few for a test. No shift at a vacancy or a hydride was checked."], "members": [{"member": "cell 1, site 157", "note": "Its form leaves a lasting rearrangement of the film. Its form lies over another that a wider search found at its site. Its form is of a sort that in HSE06 is almost never as stable as charge +1, except in Ga-rich films with no In.", "r²SCAN": 0.03}, {"note": "Its form is shallow in r²SCAN, and may ionise in a larger cell. Its form is of a sort that in HSE06 is almost never as stable as charge +1, except in Ga-rich films with no In.", "r²SCAN": -0.09}, {"member": "cell 1, site 77", "note": "Its form is shallow in r²SCAN, and may ionise in a larger cell. Its form lies over another that a wider search found at its site. Its form is of a sort that in HSE06 is almost never as stable as charge +1, except in Ga-rich films with no In.", "r²SCAN": 0.1}, {"member": "cell 1, site 77, from a later search", "note": "Its form is shallow in r²SCAN, and may ionise in a larger cell. Its form is of a sort that in HSE06 is almost never as stable as charge +1, except in Ga-rich films with no In.", "r²SCAN": 0.02}, {"member": "cell 1, site 81", "note": "Its form lies over another that a wider search found at its site. Its form is of a sort that in HSE06 is almost never as stable as charge +1, except in Ga-rich films with no In.", "r²SCAN": 0.04}, {"member": "cell 1, site 81, from a later search", "note": "Its form lies over another that a wider search found at its site. Its form is of a sort that in HSE06 is almost never as stable as charge +1, except in Ga-rich films with no In.", "r²SCAN": -0.09}, {"member": "cell 1, site 94", "note": "Its form is shallow in r²SCAN, and may ionise in a larger cell. Its form lies over another that a wider search found at its site. Its form is of a sort that in HSE06 is almost never as stable as charge +1, except in Ga-rich films with no In.", "r²SCAN": 0.04}, {"member": "cell 1, site 94, from a later search", "note": "Its form is shallow in r²SCAN, and may ionise in a larger cell. Its form lies over another that a wider search found at its site. Its form is of a sort that in HSE06 is almost never as stable as charge +1, except in Ga-rich films with no In."}, {"member": "cell 1, site 97", "note": "Its form is shallow in r²SCAN, and may ionise in a larger cell. Its form leaves a lasting rearrangement of the film. Its form lies over another that a wider search found at its site. Its form is of a sort that in HSE06 is almost never as stable as charge +1, except in Ga-rich films with no In.", "r²SCAN": 0.06}, {"member": "cell 1, site 97, from a later search", "note": "Its form is shallow in r²SCAN, and may ionise in a larger cell. Its form lies over another that a wider search found at its site. Its form is of a sort that in HSE06 is almost never as stable as charge +1, except in Ga-rich films with no In.", "r²SCAN": -0.05}, {"member": "cell 1, site 97, from a still later search", "note": "Its form is shallow in r²SCAN, and may ionise in a larger cell. Its form leaves a lasting rearrangement of the film. Its form lies over another that a wider search found at its site. Its form is of a sort that in HSE06 is almost never as stable as charge +1, except in Ga-rich films with no In.", "r²SCAN": -0.03}, {"member": "cell 1, site 98", "note": "Its form is shallow in r²SCAN, and may ionise in a larger cell. Its form lies over another that a wider search found at its site. Its form is of a sort that in HSE06 is almost never as stable as charge +1, except in Ga-rich films with no In.", "r²SCAN": -0.09}, {"member": "cell 1, site 98, from a later search", "note": "Its form is shallow in r²SCAN, and may ionise in a larger cell. Its form is of a sort that in HSE06 is almost never as stable as charge +1, except in Ga-rich films with no In.", "r²SCAN": -0.01}, {"member": "cell 2, site 100", "note": "Its form is shallow in r²SCAN, and may ionise in a larger cell. Its form is of a sort that in HSE06 is almost never as stable as charge +1, except in Ga-rich films with no In.", "r²SCAN": -0.07}, {"member": "cell 2, site 134", "note": "Its form is shallow in r²SCAN, and may ionise in a larger cell. Its form leaves a lasting rearrangement of the film. Its form lies over another that a wider search found at its site. Its form is of a sort that in HSE06 is almost never as stable as charge +1, except in Ga-rich films with no In.", "r²SCAN": 0.06}, {"member": "cell 2, site 136", "note": "Its form leaves a lasting rearrangement of the film. Its form lies over another that a wider search found at its site. Its form is of a sort that in HSE06 is almost never as stable as charge +1, except in Ga-rich films with no In."}, {"member": "cell 2, site 136, from a later search", "note": "Its form is of a sort that in HSE06 is almost never as stable as charge +1, except in Ga-rich films with no In."}, {"member": "cell 2, site 148", "note": "Its form is shallow in r²SCAN, and may ionise in a larger cell. Its form is of a sort that in HSE06 is almost never as stable as charge +1, except in Ga-rich films with no In.", "r²SCAN": -0.06}, {"member": "cell 2, site 164", "note": "Its form lies over another that a wider search found at its site. Its form is of a sort that in HSE06 is almost never as stable as charge +1, except in Ga-rich films with no In.", "r²SCAN": -0.02}, {"member": "cell 2, site 83", "note": "Its form is shallow in r²SCAN, and may ionise in a larger cell. Its form lies over another that a wider search found at its site. Its form is of a sort that in HSE06 is almost never as stable as charge +1, except in Ga-rich films with no In."}, {"member": "cell 3, site 110", "note": "Its form is shallow in r²SCAN, and may ionise in a larger cell. Its form leaves a lasting rearrangement of the film. Its form lies over another that a wider search found at its site. Its form is of a sort that in HSE06 is almost never as stable as charge +1, except in Ga-rich films with no In.", "r²SCAN": -0.08}, {"member": "cell 3, site 119", "note": "Its form is of a sort that in HSE06 is almost never as stable as charge +1, except in Ga-rich films with no In."}, {"member": "cell 3, site 145", "note": "Its form leaves a lasting rearrangement of the film. Its form lies over another that a wider search found at its site. Its form is of a sort that in HSE06 is almost never as stable as charge +1, except in Ga-rich films with no In.", "r²SCAN": -0.01}, {"member": "cell 3, site 151", "note": "Its form is of a sort that in HSE06 is almost never as stable as charge +1, except in Ga-rich films with no In."}, {"member": "cell 3, site 72", "note": "Its form is of a sort that in HSE06 is almost never as stable as charge +1, except in Ga-rich films with no In.", "r²SCAN": 0.01}, {"member": "cell 3, site 99", "note": "Its form lies over another that a wider search found at its site. Its form is of a sort that in HSE06 is almost never as stable as charge +1, except in Ga-rich films with no In.", "r²SCAN": -0.04}, {"member": "cell 3, site 99, from a later search", "note": "Its form lies over another that a wider search found at its site. Its form is of a sort that in HSE06 is almost never as stable as charge +1, except in Ga-rich films with no In.", "r²SCAN": -0.07}, {"member": "cell 4, site 102", "note": "Its form lies over another that a wider search found at its site. Its form is of a sort that in HSE06 is almost never as stable as charge +1, except in Ga-rich films with no In.", "r²SCAN": -0.2}, {"member": "cell 4, site 130", "note": "Its form is shallow in r²SCAN, and may ionise in a larger cell. Its form lies over another that a wider search found at its site. Its form is of a sort that in HSE06 is almost never as stable as charge +1, except in Ga-rich films with no In.", "r²SCAN": -0.09}, {"member": "cell 4, site 130, from a later search", "note": "Its form is shallow in r²SCAN, and may ionise in a larger cell. Its form lies over another that a wider search found at its site. Its form is of a sort that in HSE06 is almost never as stable as charge +1, except in Ga-rich films with no In.", "r²SCAN": -0.2}, {"member": "cell 4, site 136", "note": "Its form lies over another that a wider search found at its site. Its form is of a sort that in HSE06 is almost never as stable as charge +1, except in Ga-rich films with no In.", "r²SCAN": -0.03}, {"member": "cell 4, site 162", "note": "Its form lies over another that a wider search found at its site. Its form is of a sort that in HSE06 is almost never as stable as charge +1, except in Ga-rich films with no In. Its form relaxes to another structure in HSE06.", "r²SCAN": -0.21}, {"member": "cell 4, site 162, from a later search", "note": "Its form is shallow in r²SCAN, and may ionise in a larger cell. Its form lies over another that a wider search found at its site. Its form is of a sort that in HSE06 is almost never as stable as charge +1, except in Ga-rich films with no In.", "r²SCAN": -0.19}, {"member": "cell 4, site 73", "note": "Its form is shallow in r²SCAN, and may ionise in a larger cell. Its form lies over another that a wider search found at its site. Its form is of a sort that in HSE06 is almost never as stable as charge +1, except in Ga-rich films with no In.", "r²SCAN": 0.1}, {"member": "cell 4, site 92", "note": "Its form lies over another that a wider search found at its site. Its form is of a sort that in HSE06 is almost never as stable as charge +1, except in Ga-rich films with no In.", "r²SCAN": -0.1}, {"member": "cell 4, site 92, from a later search", "note": "Its form is shallow in r²SCAN, and may ionise in a larger cell. Its form is of a sort that in HSE06 is almost never as stable as charge +1, except in Ga-rich films with no In.", "r²SCAN": -0.03}, {"member": "cell 5, site 102", "note": "Its form lies over another that a wider search found at its site. Its form is of a sort that in HSE06 is almost never as stable as charge +1, except in Ga-rich films with no In.", "r²SCAN": 0.09}, {"member": "cell 5, site 102, from a later search", "note": "Its form is shallow in r²SCAN, and may ionise in a larger cell. Its form lies over another that a wider search found at its site. Its form is of a sort that in HSE06 is almost never as stable as charge +1, except in Ga-rich films with no In."}, {"member": "cell 5, site 152", "note": "Its form is shallow in r²SCAN, and may ionise in a larger cell. Its form is of a sort that in HSE06 is almost never as stable as charge +1, except in Ga-rich films with no In.", "r²SCAN": -0.04}, {"member": "cell 5, site 159", "note": "Its form is shallow in r²SCAN, and may ionise in a larger cell. Its form is of a sort that in HSE06 is almost never as stable as charge +1, except in Ga-rich films with no In.", "r²SCAN": -0.05}, {"member": "cell 5, site 89", "note": "Its form leaves a lasting rearrangement of the film. Its form is of a sort that in HSE06 is almost never as stable as charge +1, except in Ga-rich films with no In.", "r²SCAN": -0.1}, {"member": "cell 5, site 92", "note": "Its form lies over another that a wider search found at its site. Its form is of a sort that in HSE06 is almost never as stable as charge +1, except in Ga-rich films with no In.", "r²SCAN": -0.1}, {"member": "cell 5, site 92, from a later search", "note": "Its form is shallow in r²SCAN, and may ionise in a larger cell. Its form lies over another that a wider search found at its site. Its form is of a sort that in HSE06 is almost never as stable as charge +1, except in Ga-rich films with no In."}, {"member": "cell 5, site 96", "note": "Its form lies over another that a wider search found at its site. Its form is of a sort that in HSE06 is almost never as stable as charge +1, except in Ga-rich films with no In.", "r²SCAN": 0.09}, {"member": "cell 6, site 119", "note": "Its form is shallow in r²SCAN, and may ionise in a larger cell. Its form is of a sort that in HSE06 is almost never as stable as charge +1, except in Ga-rich films with no In.", "r²SCAN": -0.05}, {"member": "cell 6, site 131", "note": "Its form is shallow in r²SCAN, and may ionise in a larger cell. Its form lies over another that a wider search found at its site. Its form is of a sort that in HSE06 is almost never as stable as charge +1, except in Ga-rich films with no In.", "r²SCAN": -0.08}, {"member": "cell 6, site 132", "note": "Its form is shallow in r²SCAN, and may ionise in a larger cell. Its form lies over another that a wider search found at its site. Its form is of a sort that in HSE06 is almost never as stable as charge +1, except in Ga-rich films with no In."}, {"member": "cell 6, site 132, from a later search", "note": "Its form is of a sort that in HSE06 is almost never as stable as charge +1, except in Ga-rich films with no In."}, {"member": "cell 6, site 161", "note": "Its form lies over another that a wider search found at its site. Its form is of a sort that in HSE06 is almost never as stable as charge +1, except in Ga-rich films with no In.", "r²SCAN": 0.04}, {"member": "cell 6, site 73", "note": "Its form lies over another that a wider search found at its site. Its form is of a sort that in HSE06 is almost never as stable as charge +1, except in Ga-rich films with no In."}, {"member": "cell 6, site 73, from a later search", "note": "Its form is shallow in r²SCAN, and may ionise in a larger cell. Its form lies over another that a wider search found at its site. Its form is of a sort that in HSE06 is almost never as stable as charge +1, except in Ga-rich films with no In.", "r²SCAN": 0.06}, {"member": "cell 7, site 105", "note": "Its form lies over another that a wider search found at its site. Its form is of a sort that in HSE06 is almost never as stable as charge +1, except in Ga-rich films with no In.", "r²SCAN": 0.04}, {"member": "cell 7, site 105, from a later search", "note": "Its form is shallow in r²SCAN, and may ionise in a larger cell. Its form is of a sort that in HSE06 is almost never as stable as charge +1, except in Ga-rich films with no In. Its form relaxes to another structure in HSE06.", "r²SCAN": -0.1}, {"member": "cell 7, site 114", "note": "Its form is shallow in r²SCAN, and may ionise in a larger cell. Its form lies over another that a wider search found at its site. Its form is of a sort that in HSE06 is almost never as stable as charge +1, except in Ga-rich films with no In.", "r²SCAN": -0.07}, {"member": "cell 7, site 117", "note": "Its form is of a sort that in HSE06 is almost never as stable as charge +1, except in Ga-rich films with no In.", "r²SCAN": -0.18}, {"member": "cell 7, site 126", "note": "Its form leaves a lasting rearrangement of the film. Its form lies over another that a wider search found at its site. Its form is of a sort that in HSE06 is almost never as stable as charge +1, except in Ga-rich films with no In.", "r²SCAN": -0.05}, {"member": "cell 7, site 140", "note": "Its form is shallow in r²SCAN, and may ionise in a larger cell. Its form lies over another that a wider search found at its site. Its form is of a sort that in HSE06 is almost never as stable as charge +1, except in Ga-rich films with no In.", "r²SCAN": -0.05}, {"member": "cell 7, site 153", "note": "Its form is shallow in r²SCAN, and may ionise in a larger cell. Its form leaves a lasting rearrangement of the film. Its form is of a sort that in HSE06 is almost never as stable as charge +1, except in Ga-rich films with no In.", "r²SCAN": -0.07}, {"member": "cell 8, site 101", "note": "Its form is shallow in r²SCAN, and may ionise in a larger cell. Its form leaves a lasting rearrangement of the film. Its form is of a sort that in HSE06 is almost never as stable as charge +1, except in Ga-rich films with no In.", "r²SCAN": 0.01}, {"member": "cell 8, site 114", "note": "Its form leaves a lasting rearrangement of the film. Its form lies over another that a wider search found at its site. Its form is of a sort that in HSE06 is almost never as stable as charge +1, except in Ga-rich films with no In."}, {"note": "Its form is of a sort that in HSE06 is almost never as stable as charge +1, except in Ga-rich films with no In."}, {"member": "cell 8, site 121", "note": "Its form is shallow in r²SCAN, and may ionise in a larger cell. Its form is of a sort that in HSE06 is almost never as stable as charge +1, except in Ga-rich films with no In.", "r²SCAN": 0.02}, {"member": "cell 8, site 126", "note": "Its form is shallow in r²SCAN, and may ionise in a larger cell. Its form is of a sort that in HSE06 is almost never as stable as charge +1, except in Ga-rich films with no In.", "r²SCAN": -0.23}, {"member": "cell 8, site 155", "note": "Its form leaves a lasting rearrangement of the film. Its form lies over another that a wider search found at its site. Its form is of a sort that in HSE06 is almost never as stable as charge +1, except in Ga-rich films with no In.", "r²SCAN": -0.03}, {"member": "cell 8, site 155, from a later search", "note": "Its form is shallow in r²SCAN, and may ionise in a larger cell. Its form lies over another that a wider search found at its site. Its form is of a sort that in HSE06 is almost never as stable as charge +1, except in Ga-rich films with no In.", "r²SCAN": -0.09}, {"member": "cell 8, site 160", "note": "Its form lies over another that a wider search found at its site. Its form is of a sort that in HSE06 is almost never as stable as charge +1, except in Ga-rich films with no In.", "r²SCAN": 0.04}]}, {"quantity": "the change from the perfect film in the number of the cell's O with an initial-state shift of over +0.8 eV at charge −1 (with two electrons trapped on metals)", "methods_and_checks": ["Plane-wave PAW DFT in VASP 6.6.1, with the potentials In_d, Ga_d_GW, Zn, O and H, at 450 eV, in a periodic amorphous cell of about 72 metal atoms, made self-consistent at the one k-point (¼, ¼, ¼). Each run begins with a rough one in PBEsol, which in a charged cell gives a BRMIX warning, as it starts from neutral atoms. Every run is a single point at a structure that r²SCAN relaxed in our DFT code, in a cell that a learned potential had quenched. A defect's structure is a minimum from a search about one site. It needn't be the lowest there, nor its charge the stable one. The cell has one defect for about 100 O, and a uniform background cancels any charge. Its O are matched to the perfect film's by the least movement, which also names any vacant site, and a distance from the defect is from the nearest of that site and its H. r²SCAN and LAK are meta-GGAs, and HSE06 is a screened hybrid. A shift is a core electron's binding energy, as XPS sees it, less its element's mean in the perfect cell. An initial-state shift has no hole, and is that of the depth of r²SCAN's 1s level, for the metals too. A shift with the hole comes from the cost in total energy of taking an electron from one atom's O 1s, In 3d, Ga 2p or Zn 2p shell and out of the cell, while the valence electrons relax, without spin, and the atoms and the other core electrons are held. That cost less the 1s level's depth is set against its mean over eight O, or two atoms of that metal, drawn at random from the perfect cell, and the difference is added to the initial-state shift. A defect's cell is aligned with the perfect one on the levels of the half of the atoms that lie furthest from the defect. The atoms described are any hydroxyl's O, the nearest metal to any H on metal and, where electrons are trapped, the nearby metal or pair of metals whose spheres gain most s electrons in r²SCAN. Beside an H, those must also match the metals that hold the electrons in our DFT code. If that leaves no O or no metal, the most changed one is added, which is that within 4 Å whose 1s level the defect moves most, up or down. In, Ga and Zn count as bonded to O within 2.65, 2.35 and 2.5 Å, and to H within 2.45, 2.2 and 2.25, and H to O within 1.3. An initial-state shift can have the wrong sign beside a defect: in our first 450 or so defects, r²SCAN's hole added 0.4 to 1.0 eV at a hydroxyl, and took 0.3 to 1.0 eV from a metal with trapped electrons, 0.2 ± 0.1 from a hydride's metal and 0.1 ± 0.2 from an O beside a vacancy. Beside a charged defect that was alone, with no free carriers, the shifts would be roughly 0.2 eV higher for each positive charge and lower for each negative one, which can be 100% of them, and that isn't added. The few drawn atoms leave the zero of the shifts with a hole unsure by about 0.04 eV, or 8% of a shift of 0.5 eV. In five defects' cells, a cutoff of 600 eV or four k-points moved r²SCAN's shifts by at most 0.01 eV, or 2% of their mean size. Between gases, such shifts were within about 5% of those of PySCF with all electrons, though each metal had only two or three gases. No larger cell was tried, and no second code has repeated a film. Against hydroxyls' measured O 1s shifts in eight crystalline hydroxides and oxyhydroxides, r²SCAN's were 14% (0.16 eV) off on average, mostly too small, which passes our bar of 25%. LAK's and HSE06's were 12% off. In amorphous InGaZnO₄, ZnGa₂O₄ and ZnAl₂O₄, seven separations of O 1s from a metal's line, less the same in that metal's own oxide, were 92% (0.23 eV) off in r²SCAN, which misses that bar, though the sources themselves scatter by 0.1 to 0.3 eV. The shifts of metal–metal bonds in GaSe and InSe had the right sign and were 33% too small, but are too few for a test. No shift at a vacancy or a hydride was checked."], "members": [{"member": "cell 1, site 157", "note": "Its form leaves a lasting rearrangement of the film. Its form lies over another that a wider search found at its site. Its form is of a sort that in HSE06 is almost never as stable as charge +1, except in Ga-rich films with no In.", "r²SCAN": -1.0}, {"note": "Its form is shallow in r²SCAN, and may ionise in a larger cell. Its form is of a sort that in HSE06 is almost never as stable as charge +1, except in Ga-rich films with no In.", "r²SCAN": -1.0}, {"member": "cell 1, site 77", "note": "Its form is shallow in r²SCAN, and may ionise in a larger cell. Its form lies over another that a wider search found at its site. Its form is of a sort that in HSE06 is almost never as stable as charge +1, except in Ga-rich films with no In.", "r²SCAN": -1.0}, {"member": "cell 1, site 77, from a later search", "note": "Its form is shallow in r²SCAN, and may ionise in a larger cell. Its form is of a sort that in HSE06 is almost never as stable as charge +1, except in Ga-rich films with no In.", "r²SCAN": 1.0}, {"member": "cell 1, site 81", "note": "Its form lies over another that a wider search found at its site. Its form is of a sort that in HSE06 is almost never as stable as charge +1, except in Ga-rich films with no In.", "r²SCAN": -1.0}, {"member": "cell 1, site 81, from a later search", "note": "Its form lies over another that a wider search found at its site. Its form is of a sort that in HSE06 is almost never as stable as charge +1, except in Ga-rich films with no In.", "r²SCAN": -1.0}, {"member": "cell 1, site 94", "note": "Its form is shallow in r²SCAN, and may ionise in a larger cell. Its form lies over another that a wider search found at its site. Its form is of a sort that in HSE06 is almost never as stable as charge +1, except in Ga-rich films with no In.", "r²SCAN": -1.0}, {"member": "cell 1, site 94, from a later search", "note": "Its form is shallow in r²SCAN, and may ionise in a larger cell. Its form lies over another that a wider search found at its site. Its form is of a sort that in HSE06 is almost never as stable as charge +1, except in Ga-rich films with no In.", "r²SCAN": -1.0}, {"member": "cell 1, site 97", "note": "Its form is shallow in r²SCAN, and may ionise in a larger cell. Its form leaves a lasting rearrangement of the film. Its form lies over another that a wider search found at its site. Its form is of a sort that in HSE06 is almost never as stable as charge +1, except in Ga-rich films with no In.", "r²SCAN": -1.0}, {"member": "cell 1, site 97, from a later search", "note": "Its form is shallow in r²SCAN, and may ionise in a larger cell. Its form lies over another that a wider search found at its site. Its form is of a sort that in HSE06 is almost never as stable as charge +1, except in Ga-rich films with no In.", "r²SCAN": 0.0}, {"member": "cell 1, site 97, from a still later search", "note": "Its form is shallow in r²SCAN, and may ionise in a larger cell. Its form leaves a lasting rearrangement of the film. Its form lies over another that a wider search found at its site. Its form is of a sort that in HSE06 is almost never as stable as charge +1, except in Ga-rich films with no In.", "r²SCAN": 1.0}, {"member": "cell 1, site 98", "note": "Its form is shallow in r²SCAN, and may ionise in a larger cell. Its form lies over another that a wider search found at its site. Its form is of a sort that in HSE06 is almost never as stable as charge +1, except in Ga-rich films with no In.", "r²SCAN": 0.0}, {"member": "cell 1, site 98, from a later search", "note": "Its form is shallow in r²SCAN, and may ionise in a larger cell. Its form is of a sort that in HSE06 is almost never as stable as charge +1, except in Ga-rich films with no In.", "r²SCAN": 0.0}, {"member": "cell 2, site 100", "note": "Its form is shallow in r²SCAN, and may ionise in a larger cell. Its form is of a sort that in HSE06 is almost never as stable as charge +1, except in Ga-rich films with no In.", "r²SCAN": 0.0}, {"member": "cell 2, site 134", "note": "Its form is shallow in r²SCAN, and may ionise in a larger cell. Its form leaves a lasting rearrangement of the film. Its form lies over another that a wider search found at its site. Its form is of a sort that in HSE06 is almost never as stable as charge +1, except in Ga-rich films with no In.", "r²SCAN": 0.0}, {"member": "cell 2, site 136", "note": "Its form leaves a lasting rearrangement of the film. Its form lies over another that a wider search found at its site. Its form is of a sort that in HSE06 is almost never as stable as charge +1, except in Ga-rich films with no In.", "r²SCAN": 2.0}, {"member": "cell 2, site 136, from a later search", "note": "Its form is of a sort that in HSE06 is almost never as stable as charge +1, except in Ga-rich films with no In.", "r²SCAN": 1.0}, {"member": "cell 2, site 148", "note": "Its form is shallow in r²SCAN, and may ionise in a larger cell. Its form is of a sort that in HSE06 is almost never as stable as charge +1, except in Ga-rich films with no In.", "r²SCAN": 0.0}, {"member": "cell 2, site 164", "note": "Its form lies over another that a wider search found at its site. Its form is of a sort that in HSE06 is almost never as stable as charge +1, except in Ga-rich films with no In.", "r²SCAN": 0.0}, {"member": "cell 2, site 83", "note": "Its form is shallow in r²SCAN, and may ionise in a larger cell. Its form lies over another that a wider search found at its site. Its form is of a sort that in HSE06 is almost never as stable as charge +1, except in Ga-rich films with no In.", "r²SCAN": 1.0}, {"member": "cell 3, site 110", "note": "Its form is shallow in r²SCAN, and may ionise in a larger cell. Its form leaves a lasting rearrangement of the film. Its form lies over another that a wider search found at its site. Its form is of a sort that in HSE06 is almost never as stable as charge +1, except in Ga-rich films with no In.", "r²SCAN": 1.0}, {"member": "cell 3, site 119", "note": "Its form is of a sort that in HSE06 is almost never as stable as charge +1, except in Ga-rich films with no In.", "r²SCAN": 1.0}, {"member": "cell 3, site 145", "note": "Its form leaves a lasting rearrangement of the film. Its form lies over another that a wider search found at its site. Its form is of a sort that in HSE06 is almost never as stable as charge +1, except in Ga-rich films with no In.", "r²SCAN": -1.0}, {"member": "cell 3, site 151", "note": "Its form is of a sort that in HSE06 is almost never as stable as charge +1, except in Ga-rich films with no In.", "r²SCAN": -2.0}, {"member": "cell 3, site 72", "note": "Its form is of a sort that in HSE06 is almost never as stable as charge +1, except in Ga-rich films with no In.", "r²SCAN": 0.0}, {"member": "cell 3, site 99", "note": "Its form lies over another that a wider search found at its site. Its form is of a sort that in HSE06 is almost never as stable as charge +1, except in Ga-rich films with no In.", "r²SCAN": 0.0}, {"member": "cell 3, site 99, from a later search", "note": "Its form lies over another that a wider search found at its site. Its form is of a sort that in HSE06 is almost never as stable as charge +1, except in Ga-rich films with no In.", "r²SCAN": 0.0}, {"member": "cell 4, site 102", "note": "Its form lies over another that a wider search found at its site. Its form is of a sort that in HSE06 is almost never as stable as charge +1, except in Ga-rich films with no In.", "r²SCAN": 0.0}, {"member": "cell 4, site 130", "note": "Its form is shallow in r²SCAN, and may ionise in a larger cell. Its form lies over another that a wider search found at its site. Its form is of a sort that in HSE06 is almost never as stable as charge +1, except in Ga-rich films with no In.", "r²SCAN": 0.0}, {"member": "cell 4, site 130, from a later search", "note": "Its form is shallow in r²SCAN, and may ionise in a larger cell. Its form lies over another that a wider search found at its site. Its form is of a sort that in HSE06 is almost never as stable as charge +1, except in Ga-rich films with no In.", "r²SCAN": 0.0}, {"member": "cell 4, site 136", "note": "Its form lies over another that a wider search found at its site. Its form is of a sort that in HSE06 is almost never as stable as charge +1, except in Ga-rich films with no In.", "r²SCAN": 0.0}, {"member": "cell 4, site 162", "note": "Its form lies over another that a wider search found at its site. Its form is of a sort that in HSE06 is almost never as stable as charge +1, except in Ga-rich films with no In. Its form relaxes to another structure in HSE06.", "r²SCAN": 0.0}, {"member": "cell 4, site 162, from a later search", "note": "Its form is shallow in r²SCAN, and may ionise in a larger cell. Its form lies over another that a wider search found at its site. Its form is of a sort that in HSE06 is almost never as stable as charge +1, except in Ga-rich films with no In.", "r²SCAN": 1.0}, {"member": "cell 4, site 73", "note": "Its form is shallow in r²SCAN, and may ionise in a larger cell. Its form lies over another that a wider search found at its site. Its form is of a sort that in HSE06 is almost never as stable as charge +1, except in Ga-rich films with no In.", "r²SCAN": -1.0}, {"member": "cell 4, site 92", "note": "Its form lies over another that a wider search found at its site. Its form is of a sort that in HSE06 is almost never as stable as charge +1, except in Ga-rich films with no In.", "r²SCAN": 0.0}, {"member": "cell 4, site 92, from a later search", "note": "Its form is shallow in r²SCAN, and may ionise in a larger cell. Its form is of a sort that in HSE06 is almost never as stable as charge +1, except in Ga-rich films with no In.", "r²SCAN": 0.0}, {"member": "cell 5, site 102", "note": "Its form lies over another that a wider search found at its site. Its form is of a sort that in HSE06 is almost never as stable as charge +1, except in Ga-rich films with no In.", "r²SCAN": 0.0}, {"member": "cell 5, site 102, from a later search", "note": "Its form is shallow in r²SCAN, and may ionise in a larger cell. Its form lies over another that a wider search found at its site. Its form is of a sort that in HSE06 is almost never as stable as charge +1, except in Ga-rich films with no In.", "r²SCAN": 0.0}, {"member": "cell 5, site 152", "note": "Its form is shallow in r²SCAN, and may ionise in a larger cell. Its form is of a sort that in HSE06 is almost never as stable as charge +1, except in Ga-rich films with no In.", "r²SCAN": 1.0}, {"member": "cell 5, site 159", "note": "Its form is shallow in r²SCAN, and may ionise in a larger cell. Its form is of a sort that in HSE06 is almost never as stable as charge +1, except in Ga-rich films with no In.", "r²SCAN": 0.0}, {"member": "cell 5, site 89", "note": "Its form leaves a lasting rearrangement of the film. Its form is of a sort that in HSE06 is almost never as stable as charge +1, except in Ga-rich films with no In.", "r²SCAN": 0.0}, {"member": "cell 5, site 92", "note": "Its form lies over another that a wider search found at its site. Its form is of a sort that in HSE06 is almost never as stable as charge +1, except in Ga-rich films with no In.", "r²SCAN": 0.0}, {"member": "cell 5, site 92, from a later search", "note": "Its form is shallow in r²SCAN, and may ionise in a larger cell. Its form lies over another that a wider search found at its site. Its form is of a sort that in HSE06 is almost never as stable as charge +1, except in Ga-rich films with no In.", "r²SCAN": 0.0}, {"member": "cell 5, site 96", "note": "Its form lies over another that a wider search found at its site. Its form is of a sort that in HSE06 is almost never as stable as charge +1, except in Ga-rich films with no In.", "r²SCAN": 3.0}, {"member": "cell 6, site 119", "note": "Its form is shallow in r²SCAN, and may ionise in a larger cell. Its form is of a sort that in HSE06 is almost never as stable as charge +1, except in Ga-rich films with no In.", "r²SCAN": 0.0}, {"member": "cell 6, site 131", "note": "Its form is shallow in r²SCAN, and may ionise in a larger cell. Its form lies over another that a wider search found at its site. Its form is of a sort that in HSE06 is almost never as stable as charge +1, except in Ga-rich films with no In.", "r²SCAN": 0.0}, {"member": "cell 6, site 132", "note": "Its form is shallow in r²SCAN, and may ionise in a larger cell. Its form lies over another that a wider search found at its site. Its form is of a sort that in HSE06 is almost never as stable as charge +1, except in Ga-rich films with no In.", "r²SCAN": 1.0}, {"member": "cell 6, site 132, from a later search", "note": "Its form is of a sort that in HSE06 is almost never as stable as charge +1, except in Ga-rich films with no In.", "r²SCAN": 0.0}, {"member": "cell 6, site 161", "note": "Its form lies over another that a wider search found at its site. Its form is of a sort that in HSE06 is almost never as stable as charge +1, except in Ga-rich films with no In.", "r²SCAN": 3.0}, {"member": "cell 6, site 73", "note": "Its form lies over another that a wider search found at its site. Its form is of a sort that in HSE06 is almost never as stable as charge +1, except in Ga-rich films with no In.", "r²SCAN": 1.0}, {"member": "cell 6, site 73, from a later search", "note": "Its form is shallow in r²SCAN, and may ionise in a larger cell. Its form lies over another that a wider search found at its site. Its form is of a sort that in HSE06 is almost never as stable as charge +1, except in Ga-rich films with no In.", "r²SCAN": 0.0}, {"member": "cell 7, site 105", "note": "Its form lies over another that a wider search found at its site. Its form is of a sort that in HSE06 is almost never as stable as charge +1, except in Ga-rich films with no In.", "r²SCAN": 0.0}, {"member": "cell 7, site 105, from a later search", "note": "Its form is shallow in r²SCAN, and may ionise in a larger cell. Its form is of a sort that in HSE06 is almost never as stable as charge +1, except in Ga-rich films with no In. Its form relaxes to another structure in HSE06.", "r²SCAN": -1.0}, {"member": "cell 7, site 114", "note": "Its form is shallow in r²SCAN, and may ionise in a larger cell. Its form lies over another that a wider search found at its site. Its form is of a sort that in HSE06 is almost never as stable as charge +1, except in Ga-rich films with no In.", "r²SCAN": -1.0}, {"member": "cell 7, site 117", "note": "Its form is of a sort that in HSE06 is almost never as stable as charge +1, except in Ga-rich films with no In.", "r²SCAN": -1.0}, {"member": "cell 7, site 126", "note": "Its form leaves a lasting rearrangement of the film. Its form lies over another that a wider search found at its site. Its form is of a sort that in HSE06 is almost never as stable as charge +1, except in Ga-rich films with no In.", "r²SCAN": 0.0}, {"member": "cell 7, site 140", "note": "Its form is shallow in r²SCAN, and may ionise in a larger cell. Its form lies over another that a wider search found at its site. Its form is of a sort that in HSE06 is almost never as stable as charge +1, except in Ga-rich films with no In.", "r²SCAN": 0.0}, {"member": "cell 7, site 153", "note": "Its form is shallow in r²SCAN, and may ionise in a larger cell. Its form leaves a lasting rearrangement of the film. Its form is of a sort that in HSE06 is almost never as stable as charge +1, except in Ga-rich films with no In.", "r²SCAN": 1.0}, {"member": "cell 8, site 101", "note": "Its form is shallow in r²SCAN, and may ionise in a larger cell. Its form leaves a lasting rearrangement of the film. Its form is of a sort that in HSE06 is almost never as stable as charge +1, except in Ga-rich films with no In.", "r²SCAN": 0.0}, {"member": "cell 8, site 114", "note": "Its form leaves a lasting rearrangement of the film. Its form lies over another that a wider search found at its site. Its form is of a sort that in HSE06 is almost never as stable as charge +1, except in Ga-rich films with no In.", "r²SCAN": 0.0}, {"note": "Its form is of a sort that in HSE06 is almost never as stable as charge +1, except in Ga-rich films with no In.", "r²SCAN": 0.0}, {"member": "cell 8, site 121", "note": "Its form is shallow in r²SCAN, and may ionise in a larger cell. Its form is of a sort that in HSE06 is almost never as stable as charge +1, except in Ga-rich films with no In.", "r²SCAN": 0.0}, {"member": "cell 8, site 126", "note": "Its form is shallow in r²SCAN, and may ionise in a larger cell. Its form is of a sort that in HSE06 is almost never as stable as charge +1, except in Ga-rich films with no In.", "r²SCAN": -1.0}, {"member": "cell 8, site 155", "note": "Its form leaves a lasting rearrangement of the film. Its form lies over another that a wider search found at its site. Its form is of a sort that in HSE06 is almost never as stable as charge +1, except in Ga-rich films with no In.", "r²SCAN": 1.0}, {"member": "cell 8, site 155, from a later search", "note": "Its form is shallow in r²SCAN, and may ionise in a larger cell. Its form lies over another that a wider search found at its site. Its form is of a sort that in HSE06 is almost never as stable as charge +1, except in Ga-rich films with no In.", "r²SCAN": 0.0}, {"member": "cell 8, site 160", "note": "Its form lies over another that a wider search found at its site. Its form is of a sort that in HSE06 is almost never as stable as charge +1, except in Ga-rich films with no In.", "r²SCAN": 0.0}]}, {"quantity": "the change from the perfect film in the mean initial-state shift of the O within 4 Å of the defect at charge +1, in eV", "methods_and_checks": ["Plane-wave PAW DFT in VASP 6.6.1, with the potentials In_d, Ga_d_GW, Zn, O and H, at 450 eV, in a periodic amorphous cell of about 72 metal atoms, made self-consistent at the one k-point (¼, ¼, ¼). Each run begins with a rough one in PBEsol, which in a charged cell gives a BRMIX warning, as it starts from neutral atoms. Every run is a single point at a structure that r²SCAN relaxed in our DFT code, in a cell that a learned potential had quenched. A defect's structure is a minimum from a search about one site. It needn't be the lowest there, nor its charge the stable one. The cell has one defect for about 100 O, and a uniform background cancels any charge. Its O are matched to the perfect film's by the least movement, which also names any vacant site, and a distance from the defect is from the nearest of that site and its H. r²SCAN and LAK are meta-GGAs, and HSE06 is a screened hybrid. A shift is a core electron's binding energy, as XPS sees it, less its element's mean in the perfect cell. An initial-state shift has no hole, and is that of the depth of r²SCAN's 1s level, for the metals too. A shift with the hole comes from the cost in total energy of taking an electron from one atom's O 1s, In 3d, Ga 2p or Zn 2p shell and out of the cell, while the valence electrons relax, without spin, and the atoms and the other core electrons are held. That cost less the 1s level's depth is set against its mean over eight O, or two atoms of that metal, drawn at random from the perfect cell, and the difference is added to the initial-state shift. A defect's cell is aligned with the perfect one on the levels of the half of the atoms that lie furthest from the defect. The atoms described are any hydroxyl's O, the nearest metal to any H on metal and, where electrons are trapped, the nearby metal or pair of metals whose spheres gain most s electrons in r²SCAN. Beside an H, those must also match the metals that hold the electrons in our DFT code. If that leaves no O or no metal, the most changed one is added, which is that within 4 Å whose 1s level the defect moves most, up or down. In, Ga and Zn count as bonded to O within 2.65, 2.35 and 2.5 Å, and to H within 2.45, 2.2 and 2.25, and H to O within 1.3. An initial-state shift can have the wrong sign beside a defect: in our first 450 or so defects, r²SCAN's hole added 0.4 to 1.0 eV at a hydroxyl, and took 0.3 to 1.0 eV from a metal with trapped electrons, 0.2 ± 0.1 from a hydride's metal and 0.1 ± 0.2 from an O beside a vacancy. Beside a charged defect that was alone, with no free carriers, the shifts would be roughly 0.2 eV higher for each positive charge and lower for each negative one, which can be 100% of them, and that isn't added. The few drawn atoms leave the zero of the shifts with a hole unsure by about 0.04 eV, or 8% of a shift of 0.5 eV. In five defects' cells, a cutoff of 600 eV or four k-points moved r²SCAN's shifts by at most 0.01 eV, or 2% of their mean size. Between gases, such shifts were within about 5% of those of PySCF with all electrons, though each metal had only two or three gases. No larger cell was tried, and no second code has repeated a film. Against hydroxyls' measured O 1s shifts in eight crystalline hydroxides and oxyhydroxides, r²SCAN's were 14% (0.16 eV) off on average, mostly too small, which passes our bar of 25%. LAK's and HSE06's were 12% off. In amorphous InGaZnO₄, ZnGa₂O₄ and ZnAl₂O₄, seven separations of O 1s from a metal's line, less the same in that metal's own oxide, were 92% (0.23 eV) off in r²SCAN, which misses that bar, though the sources themselves scatter by 0.1 to 0.3 eV. The shifts of metal–metal bonds in GaSe and InSe had the right sign and were 33% too small, but are too few for a test. No shift at a vacancy or a hydride was checked."], "members": [{"member": "cell 1, site 157", "note": "Its form leaves a lasting rearrangement of the film. Its form lies over another that a wider search found at its site.", "r²SCAN": -0.05}, {"member": "cell 1, site 77"}, {"member": "cell 1, site 81", "note": "Its form leaves a lasting rearrangement of the film.", "r²SCAN": 0.06}, {"member": "cell 1, site 94", "r²SCAN": -0.05}, {"member": "cell 1, site 97"}, {"member": "cell 1, site 98"}, {"member": "cell 2, site 100"}, {"member": "cell 2, site 134", "note": "Its form relaxes to another structure in HSE06."}, {"member": "cell 2, site 136", "note": "Its form leaves a lasting rearrangement of the film.", "r²SCAN": 0.03}, {"member": "cell 2, site 148", "note": "Its form lies over another that a wider search found at its site.", "r²SCAN": 0.26}, {"member": "cell 2, site 164"}, {"member": "cell 2, site 83", "note": "Its form leaves a lasting rearrangement of the film.", "r²SCAN": -0.05}, {"member": "cell 3, site 110", "note": "Its form leaves a lasting rearrangement of the film.", "r²SCAN": 0.09}, {"member": "cell 3, site 119", "r²SCAN": 0.08}, {"member": "cell 3, site 145", "r²SCAN": 0.07}, {"member": "cell 3, site 151", "r²SCAN": 0.22}, {"member": "cell 3, site 72", "r²SCAN": 0.1}, {"member": "cell 3, site 99"}, {"member": "cell 4, site 102", "r²SCAN": -0.04}, {"member": "cell 4, site 130"}, {"member": "cell 4, site 136", "note": "Its form leaves a lasting rearrangement of the film.", "r²SCAN": 0.23}, {"member": "cell 4, site 162", "r²SCAN": 0.08}, {"member": "cell 4, site 73"}, {"member": "cell 4, site 92", "r²SCAN": 0.2}, {"member": "cell 5, site 102", "r²SCAN": 0.19}, {"member": "cell 5, site 152"}, {"member": "cell 5, site 159", "r²SCAN": 0.06}, {"member": "cell 5, site 89", "note": "Its form leaves a lasting rearrangement of the film.", "r²SCAN": 0.04}, {"member": "cell 5, site 92"}, {"member": "cell 5, site 96"}, {"member": "cell 6, site 119", "r²SCAN": 0.2}, {"member": "cell 6, site 131"}, {"member": "cell 6, site 132", "r²SCAN": -0.01}, {"member": "cell 6, site 161", "r²SCAN": 0.16}, {"member": "cell 6, site 166", "r²SCAN": 0.08}, {"member": "cell 6, site 73", "r²SCAN": 0.18}, {"member": "cell 7, site 105", "note": "Its form relaxes to another structure in HSE06.", "r²SCAN": 0.18}, {"member": "cell 7, site 114", "note": "Its form leaves a lasting rearrangement of the film.", "r²SCAN": 0.04}, {"member": "cell 7, site 117", "note": "Its form leaves a lasting rearrangement of the film."}, {"member": "cell 7, site 126", "r²SCAN": 0.0}, {"member": "cell 7, site 140"}, {"member": "cell 7, site 153"}, {"member": "cell 8, site 101", "r²SCAN": 0.19}, {"member": "cell 8, site 114", "note": "Its form lies over another that a wider search found at its site."}, {"member": "cell 8, site 121"}, {"member": "cell 8, site 126", "note": "Its form leaves a lasting rearrangement of the film. Its form lies over another that a wider search found at its site.", "r²SCAN": 0.03}, {"member": "cell 8, site 155", "r²SCAN": 0.21}, {"member": "cell 8, site 160", "r²SCAN": 0.21}]}, {"quantity": "the change from the perfect film in the number of the cell's O with an initial-state shift of over +0.8 eV at charge +1", "methods_and_checks": ["Plane-wave PAW DFT in VASP 6.6.1, with the potentials In_d, Ga_d_GW, Zn, O and H, at 450 eV, in a periodic amorphous cell of about 72 metal atoms, made self-consistent at the one k-point (¼, ¼, ¼). Each run begins with a rough one in PBEsol, which in a charged cell gives a BRMIX warning, as it starts from neutral atoms. Every run is a single point at a structure that r²SCAN relaxed in our DFT code, in a cell that a learned potential had quenched. A defect's structure is a minimum from a search about one site. It needn't be the lowest there, nor its charge the stable one. The cell has one defect for about 100 O, and a uniform background cancels any charge. Its O are matched to the perfect film's by the least movement, which also names any vacant site, and a distance from the defect is from the nearest of that site and its H. r²SCAN and LAK are meta-GGAs, and HSE06 is a screened hybrid. A shift is a core electron's binding energy, as XPS sees it, less its element's mean in the perfect cell. An initial-state shift has no hole, and is that of the depth of r²SCAN's 1s level, for the metals too. A shift with the hole comes from the cost in total energy of taking an electron from one atom's O 1s, In 3d, Ga 2p or Zn 2p shell and out of the cell, while the valence electrons relax, without spin, and the atoms and the other core electrons are held. That cost less the 1s level's depth is set against its mean over eight O, or two atoms of that metal, drawn at random from the perfect cell, and the difference is added to the initial-state shift. A defect's cell is aligned with the perfect one on the levels of the half of the atoms that lie furthest from the defect. The atoms described are any hydroxyl's O, the nearest metal to any H on metal and, where electrons are trapped, the nearby metal or pair of metals whose spheres gain most s electrons in r²SCAN. Beside an H, those must also match the metals that hold the electrons in our DFT code. If that leaves no O or no metal, the most changed one is added, which is that within 4 Å whose 1s level the defect moves most, up or down. In, Ga and Zn count as bonded to O within 2.65, 2.35 and 2.5 Å, and to H within 2.45, 2.2 and 2.25, and H to O within 1.3. An initial-state shift can have the wrong sign beside a defect: in our first 450 or so defects, r²SCAN's hole added 0.4 to 1.0 eV at a hydroxyl, and took 0.3 to 1.0 eV from a metal with trapped electrons, 0.2 ± 0.1 from a hydride's metal and 0.1 ± 0.2 from an O beside a vacancy. Beside a charged defect that was alone, with no free carriers, the shifts would be roughly 0.2 eV higher for each positive charge and lower for each negative one, which can be 100% of them, and that isn't added. The few drawn atoms leave the zero of the shifts with a hole unsure by about 0.04 eV, or 8% of a shift of 0.5 eV. In five defects' cells, a cutoff of 600 eV or four k-points moved r²SCAN's shifts by at most 0.01 eV, or 2% of their mean size. Between gases, such shifts were within about 5% of those of PySCF with all electrons, though each metal had only two or three gases. No larger cell was tried, and no second code has repeated a film. Against hydroxyls' measured O 1s shifts in eight crystalline hydroxides and oxyhydroxides, r²SCAN's were 14% (0.16 eV) off on average, mostly too small, which passes our bar of 25%. LAK's and HSE06's were 12% off. In amorphous InGaZnO₄, ZnGa₂O₄ and ZnAl₂O₄, seven separations of O 1s from a metal's line, less the same in that metal's own oxide, were 92% (0.23 eV) off in r²SCAN, which misses that bar, though the sources themselves scatter by 0.1 to 0.3 eV. The shifts of metal–metal bonds in GaSe and InSe had the right sign and were 33% too small, but are too few for a test. No shift at a vacancy or a hydride was checked."], "members": [{"member": "cell 1, site 157", "note": "Its form leaves a lasting rearrangement of the film. Its form lies over another that a wider search found at its site.", "r²SCAN": 0.0}, {"member": "cell 1, site 77", "r²SCAN": 0.0}, {"member": "cell 1, site 81", "note": "Its form leaves a lasting rearrangement of the film.", "r²SCAN": 1.0}, {"member": "cell 1, site 94", "r²SCAN": -1.0}, {"member": "cell 1, site 97", "r²SCAN": 0.0}, {"member": "cell 1, site 98", "r²SCAN": 0.0}, {"member": "cell 2, site 100", "r²SCAN": 0.0}, {"member": "cell 2, site 134", "note": "Its form relaxes to another structure in HSE06.", "r²SCAN": 1.0}, {"member": "cell 2, site 136", "note": "Its form leaves a lasting rearrangement of the film.", "r²SCAN": 0.0}, {"member": "cell 2, site 148", "note": "Its form lies over another that a wider search found at its site.", "r²SCAN": 1.0}, {"member": "cell 2, site 164", "r²SCAN": 0.0}, {"member": "cell 2, site 83", "note": "Its form leaves a lasting rearrangement of the film.", "r²SCAN": 0.0}, {"member": "cell 3, site 110", "note": "Its form leaves a lasting rearrangement of the film.", "r²SCAN": 1.0}, {"member": "cell 3, site 119", "r²SCAN": 2.0}, {"member": "cell 3, site 145", "r²SCAN": 1.0}, {"member": "cell 3, site 151", "r²SCAN": 2.0}, {"member": "cell 3, site 72", "r²SCAN": 0.0}, {"member": "cell 3, site 99", "r²SCAN": 1.0}, {"member": "cell 4, site 102", "r²SCAN": 1.0}, {"member": "cell 4, site 130", "r²SCAN": 3.0}, {"member": "cell 4, site 136", "note": "Its form leaves a lasting rearrangement of the film.", "r²SCAN": 0.0}, {"member": "cell 4, site 162", "r²SCAN": 1.0}, {"member": "cell 4, site 73", "r²SCAN": 0.0}, {"member": "cell 4, site 92", "r²SCAN": 0.0}, {"member": "cell 5, site 102", "r²SCAN": 0.0}, {"member": "cell 5, site 152", "r²SCAN": 0.0}, {"member": "cell 5, site 159", "r²SCAN": 0.0}, {"member": "cell 5, site 89", "note": "Its form leaves a lasting rearrangement of the film.", "r²SCAN": 0.0}, {"member": "cell 5, site 92", "r²SCAN": 1.0}, {"member": "cell 5, site 96", "r²SCAN": 2.0}, {"member": "cell 6, site 119", "r²SCAN": 2.0}, {"member": "cell 6, site 131", "r²SCAN": 3.0}, {"member": "cell 6, site 132", "r²SCAN": 1.0}, {"member": "cell 6, site 161", "r²SCAN": 0.0}, {"member": "cell 6, site 166", "r²SCAN": 2.0}, {"member": "cell 6, site 73", "r²SCAN": 1.0}, {"member": "cell 7, site 105", "note": "Its form relaxes to another structure in HSE06.", "r²SCAN": 0.0}, {"member": "cell 7, site 114", "note": "Its form leaves a lasting rearrangement of the film.", "r²SCAN": 2.0}, {"member": "cell 7, site 117", "note": "Its form leaves a lasting rearrangement of the film.", "r²SCAN": 0.0}, {"member": "cell 7, site 126", "r²SCAN": 0.0}, {"member": "cell 7, site 140", "r²SCAN": 0.0}, {"member": "cell 7, site 153", "r²SCAN": -1.0}, {"member": "cell 8, site 101", "r²SCAN": 1.0}, {"member": "cell 8, site 114", "note": "Its form lies over another that a wider search found at its site.", "r²SCAN": 1.0}, {"member": "cell 8, site 121", "r²SCAN": 0.0}, {"member": "cell 8, site 126", "note": "Its form leaves a lasting rearrangement of the film. Its form lies over another that a wider search found at its site.", "r²SCAN": 1.0}, {"member": "cell 8, site 155", "r²SCAN": 1.0}, {"member": "cell 8, site 160", "r²SCAN": 0.0}]}, {"quantity": "the Ga 2p shift of a metal with a share of the trapped electrons at charge −1 (with two electrons trapped on metals), with the hole, in eV", "methods_and_checks": ["Plane-wave PAW DFT in VASP 6.6.1, with the potentials In_d, Ga_d_GW, Zn, O and H, at 450 eV, in a periodic amorphous cell of about 72 metal atoms, made self-consistent at the one k-point (¼, ¼, ¼). Each run begins with a rough one in PBEsol, which in a charged cell gives a BRMIX warning, as it starts from neutral atoms. Every run is a single point at a structure that r²SCAN relaxed in our DFT code, in a cell that a learned potential had quenched. A defect's structure is a minimum from a search about one site. It needn't be the lowest there, nor its charge the stable one. The cell has one defect for about 100 O, and a uniform background cancels any charge. Its O are matched to the perfect film's by the least movement, which also names any vacant site, and a distance from the defect is from the nearest of that site and its H. r²SCAN and LAK are meta-GGAs, and HSE06 is a screened hybrid. A shift is a core electron's binding energy, as XPS sees it, less its element's mean in the perfect cell. An initial-state shift has no hole, and is that of the depth of r²SCAN's 1s level, for the metals too. A shift with the hole comes from the cost in total energy of taking an electron from one atom's O 1s, In 3d, Ga 2p or Zn 2p shell and out of the cell, while the valence electrons relax, without spin, and the atoms and the other core electrons are held. That cost less the 1s level's depth is set against its mean over eight O, or two atoms of that metal, drawn at random from the perfect cell, and the difference is added to the initial-state shift. A defect's cell is aligned with the perfect one on the levels of the half of the atoms that lie furthest from the defect. The atoms described are any hydroxyl's O, the nearest metal to any H on metal and, where electrons are trapped, the nearby metal or pair of metals whose spheres gain most s electrons in r²SCAN. Beside an H, those must also match the metals that hold the electrons in our DFT code. If that leaves no O or no metal, the most changed one is added, which is that within 4 Å whose 1s level the defect moves most, up or down. In, Ga and Zn count as bonded to O within 2.65, 2.35 and 2.5 Å, and to H within 2.45, 2.2 and 2.25, and H to O within 1.3. An initial-state shift can have the wrong sign beside a defect: in our first 450 or so defects, r²SCAN's hole added 0.4 to 1.0 eV at a hydroxyl, and took 0.3 to 1.0 eV from a metal with trapped electrons, 0.2 ± 0.1 from a hydride's metal and 0.1 ± 0.2 from an O beside a vacancy. Beside a charged defect that was alone, with no free carriers, the shifts would be roughly 0.2 eV higher for each positive charge and lower for each negative one, which can be 100% of them, and that isn't added. The few drawn atoms leave the zero of the shifts with a hole unsure by about 0.04 eV, or 8% of a shift of 0.5 eV. In five defects' cells, a cutoff of 600 eV or four k-points moved r²SCAN's shifts by at most 0.01 eV, or 2% of their mean size. Between gases, such shifts were within about 5% of those of PySCF with all electrons, though each metal had only two or three gases. No larger cell was tried, and no second code has repeated a film. Against hydroxyls' measured O 1s shifts in eight crystalline hydroxides and oxyhydroxides, r²SCAN's were 14% (0.16 eV) off on average, mostly too small, which passes our bar of 25%. LAK's and HSE06's were 12% off. In amorphous InGaZnO₄, ZnGa₂O₄ and ZnAl₂O₄, seven separations of O 1s from a metal's line, less the same in that metal's own oxide, were 92% (0.23 eV) off in r²SCAN, which misses that bar, though the sources themselves scatter by 0.1 to 0.3 eV. The shifts of metal–metal bonds in GaSe and InSe had the right sign and were 33% too small, but are too few for a test. No shift at a vacancy or a hydride was checked."], "members": [{"note": "Its form leaves a lasting rearrangement of the film. Its form lies over another that a wider search found at its site. Its form is of a sort that in HSE06 is almost never as stable as charge +1, except in Ga-rich films with no In.", "r²SCAN": -0.42, "LAK": -0.46, "HSE06": -0.45}, {"note": "Its form is shallow in r²SCAN, and may ionise in a larger cell. Its form is of a sort that in HSE06 is almost never as stable as charge +1, except in Ga-rich films with no In.", "r²SCAN": -0.81, "LAK": -0.84, "HSE06": -0.85}, {"member": "cell 1, site 77, Ga 24 (3 O)", "note": "Its form is shallow in r²SCAN, and may ionise in a larger cell. Its form lies over another that a wider search found at its site. Its form is of a sort that in HSE06 is almost never as stable as charge +1, except in Ga-rich films with no In.", "r²SCAN": -0.81, "LAK": -0.85, "HSE06": -0.92}, {"member": "cell 1, site 77, Ga 34 (3 O)", "note": "Its form is shallow in r²SCAN, and may ionise in a larger cell. Its form lies over another that a wider search found at its site. Its form is of a sort that in HSE06 is almost never as stable as charge +1, except in Ga-rich films with no In.", "r²SCAN": -1.06, "LAK": -1.12, "HSE06": -1.15}, {"member": "cell 1, site 81, Ga 40 (3 O)", "note": "Its form lies over another that a wider search found at its site. Its form is of a sort that in HSE06 is almost never as stable as charge +1, except in Ga-rich films with no In.", "r²SCAN": -0.51, "HSE06": -0.55}, {"member": "cell 1, site 81, from a later search, Ga 43 (3 O)", "note": "Its form lies over another that a wider search found at its site. Its form is of a sort that in HSE06 is almost never as stable as charge +1, except in Ga-rich films with no In.", "LAK": -0.31}, {"member": "cell 1, site 81, from a later search, Ga 44 (3 O)", "note": "Its form lies over another that a wider search found at its site. Its form is of a sort that in HSE06 is almost never as stable as charge +1, except in Ga-rich films with no In.", "r²SCAN": -0.7, "LAK": -0.72, "HSE06": -0.75}, {"member": "cell 1, site 97, Ga 26 (3 O)", "note": "Its form is shallow in r²SCAN, and may ionise in a larger cell. Its form leaves a lasting rearrangement of the film. Its form lies over another that a wider search found at its site. Its form is of a sort that in HSE06 is almost never as stable as charge +1, except in Ga-rich films with no In.", "LAK": -0.3}, {"member": "cell 1, site 97, from a later search, Ga 30 (3 O)", "note": "Its form is shallow in r²SCAN, and may ionise in a larger cell. Its form lies over another that a wider search found at its site. Its form is of a sort that in HSE06 is almost never as stable as charge +1, except in Ga-rich films with no In.", "r²SCAN": -0.48, "LAK": -0.47, "HSE06": -0.51}, {"member": "cell 1, site 97, from a still later search, Ga 32 (3 O)", "note": "Its form is shallow in r²SCAN, and may ionise in a larger cell. Its form leaves a lasting rearrangement of the film. Its form lies over another that a wider search found at its site. Its form is of a sort that in HSE06 is almost never as stable as charge +1, except in Ga-rich films with no In.", "LAK": -0.86, "HSE06": -0.85}, {"member": "cell 1, site 98, Ga 39 (3 O)", "note": "Its form is shallow in r²SCAN, and may ionise in a larger cell. Its form lies over another that a wider search found at its site. Its form is of a sort that in HSE06 is almost never as stable as charge +1, except in Ga-rich films with no In.", "r²SCAN": -0.68, "HSE06": -0.72}, {"member": "cell 1, site 98, Ga 42 (3 O)", "note": "Its form is shallow in r²SCAN, and may ionise in a larger cell. Its form lies over another that a wider search found at its site. Its form is of a sort that in HSE06 is almost never as stable as charge +1, except in Ga-rich films with no In.", "HSE06": -0.74}, {"member": "cell 2, site 136, from a later search, Ga 32 (3 O)", "note": "Its form is of a sort that in HSE06 is almost never as stable as charge +1, except in Ga-rich films with no In.", "LAK": -0.72}, {"member": "cell 2, site 164, Ga 29 (3 O)", "note": "Its form lies over another that a wider search found at its site. Its form is of a sort that in HSE06 is almost never as stable as charge +1, except in Ga-rich films with no In.", "r²SCAN": -0.51, "LAK": -0.55}, {"member": "cell 3, site 119, Ga 26 (3 O)", "note": "Its form is of a sort that in HSE06 is almost never as stable as charge +1, except in Ga-rich films with no In.", "r²SCAN": -0.67, "LAK": -0.74, "HSE06": -0.7}, {"note": "Its form leaves a lasting rearrangement of the film. Its form lies over another that a wider search found at its site. Its form is of a sort that in HSE06 is almost never as stable as charge +1, except in Ga-rich films with no In.", "r²SCAN": -0.47, "LAK": -0.48, "HSE06": -0.48}, {"member": "cell 3, site 99, Ga 36 (3 O)", "note": "Its form lies over another that a wider search found at its site. Its form is of a sort that in HSE06 is almost never as stable as charge +1, except in Ga-rich films with no In.", "r²SCAN": -0.71, "LAK": -0.74}, {"member": "cell 4, site 102, Ga 24 (3 O)", "note": "Its form lies over another that a wider search found at its site. Its form is of a sort that in HSE06 is almost never as stable as charge +1, except in Ga-rich films with no In.", "LAK": -0.63}, {"member": "cell 4, site 130, Ga 25 (4 O)", "note": "Its form is shallow in r²SCAN, and may ionise in a larger cell. Its form lies over another that a wider search found at its site. Its form is of a sort that in HSE06 is almost never as stable as charge +1, except in Ga-rich films with no In.", "r²SCAN": -0.76, "LAK": -0.83, "HSE06": -0.89}, {"member": "cell 4, site 130, Ga 45 (4 O)", "note": "Its form is shallow in r²SCAN, and may ionise in a larger cell. Its form lies over another that a wider search found at its site. Its form is of a sort that in HSE06 is almost never as stable as charge +1, except in Ga-rich films with no In.", "r²SCAN": -0.81, "LAK": -0.85, "HSE06": -0.96}, {"member": "cell 4, site 130, from a later search, Ga 29 (3 O)", "note": "Its form is shallow in r²SCAN, and may ionise in a larger cell. Its form lies over another that a wider search found at its site. Its form is of a sort that in HSE06 is almost never as stable as charge +1, except in Ga-rich films with no In.", "r²SCAN": -0.95, "LAK": -1.01, "HSE06": -1.05}, {"member": "cell 4, site 162, Ga 26 (2 O and 1 H)", "note": "Its form lies over another that a wider search found at its site. Its form is of a sort that in HSE06 is almost never as stable as charge +1, except in Ga-rich films with no In. Its form relaxes to another structure in HSE06.", "LAK": -0.62, "HSE06": -0.58}, {"member": "cell 4, site 162, from a later search, Ga 26 (3 O)", "note": "Its form is shallow in r²SCAN, and may ionise in a larger cell. Its form lies over another that a wider search found at its site. Its form is of a sort that in HSE06 is almost never as stable as charge +1, except in Ga-rich films with no In.", "r²SCAN": -1.14, "LAK": -1.21, "HSE06": -1.24}, {"member": "cell 5, site 159, Ga 46 (3 O)", "note": "Its form is shallow in r²SCAN, and may ionise in a larger cell. Its form is of a sort that in HSE06 is almost never as stable as charge +1, except in Ga-rich films with no In.", "LAK": -0.58, "HSE06": -0.63}, {"member": "cell 5, site 92, Ga 32 (3 O)", "note": "Its form lies over another that a wider search found at its site. Its form is of a sort that in HSE06 is almost never as stable as charge +1, except in Ga-rich films with no In.", "r²SCAN": -0.23, "LAK": -0.26, "HSE06": -0.28}, {"member": "cell 5, site 96, Ga 34 (3 O)", "note": "Its form lies over another that a wider search found at its site. Its form is of a sort that in HSE06 is almost never as stable as charge +1, except in Ga-rich films with no In.", "r²SCAN": -0.47, "LAK": -0.52, "HSE06": -0.52}, {"member": "cell 6, site 132, from a later search, Ga 45 (3 O)", "note": "Its form is of a sort that in HSE06 is almost never as stable as charge +1, except in Ga-rich films with no In.", "r²SCAN": -0.47, "LAK": -0.51, "HSE06": -0.49}, {"member": "cell 6, site 161, Ga 42 (3 O)", "note": "Its form lies over another that a wider search found at its site. Its form is of a sort that in HSE06 is almost never as stable as charge +1, except in Ga-rich films with no In.", "r²SCAN": -0.28, "HSE06": -0.3}, {"member": "cell 6, site 73, Ga 32 (2 O)", "note": "Its form lies over another that a wider search found at its site. Its form is of a sort that in HSE06 is almost never as stable as charge +1, except in Ga-rich films with no In.", "r²SCAN": -0.05, "LAK": -0.04, "HSE06": -0.05}, {"note": "Its form is shallow in r²SCAN, and may ionise in a larger cell. Its form lies over another that a wider search found at its site. Its form is of a sort that in HSE06 is almost never as stable as charge +1, except in Ga-rich films with no In.", "r²SCAN": -0.61, "LAK": -0.62, "HSE06": -0.72}, {"note": "Its form is of a sort that in HSE06 is almost never as stable as charge +1, except in Ga-rich films with no In.", "LAK": -0.16}, {"member": "cell 7, site 126, Ga 44 (3 O)", "note": "Its form leaves a lasting rearrangement of the film. Its form lies over another that a wider search found at its site. Its form is of a sort that in HSE06 is almost never as stable as charge +1, except in Ga-rich films with no In.", "r²SCAN": -0.01, "LAK": -0.04, "HSE06": -0.04}, {"note": "Its form is shallow in r²SCAN, and may ionise in a larger cell. Its form lies over another that a wider search found at its site. Its form is of a sort that in HSE06 is almost never as stable as charge +1, except in Ga-rich films with no In.", "r²SCAN": -1.05, "LAK": -1.15, "HSE06": -1.24}, {"note": "Its form leaves a lasting rearrangement of the film. Its form lies over another that a wider search found at its site. Its form is of a sort that in HSE06 is almost never as stable as charge +1, except in Ga-rich films with no In.", "r²SCAN": -0.44, "LAK": -0.47, "HSE06": -0.48}, {"note": "Its form is of a sort that in HSE06 is almost never as stable as charge +1, except in Ga-rich films with no In."}, {"note": "Its form is of a sort that in HSE06 is almost never as stable as charge +1, except in Ga-rich films with no In."}]}, {"quantity": "the Ga 2p shift of the nearest metal to an H on metal at charge −1 (with two electrons trapped on metals), with the hole, in eV", "methods_and_checks": ["Plane-wave PAW DFT in VASP 6.6.1, with the potentials In_d, Ga_d_GW, Zn, O and H, at 450 eV, in a periodic amorphous cell of about 72 metal atoms, made self-consistent at the one k-point (¼, ¼, ¼). Each run begins with a rough one in PBEsol, which in a charged cell gives a BRMIX warning, as it starts from neutral atoms. Every run is a single point at a structure that r²SCAN relaxed in our DFT code, in a cell that a learned potential had quenched. A defect's structure is a minimum from a search about one site. It needn't be the lowest there, nor its charge the stable one. The cell has one defect for about 100 O, and a uniform background cancels any charge. Its O are matched to the perfect film's by the least movement, which also names any vacant site, and a distance from the defect is from the nearest of that site and its H. r²SCAN and LAK are meta-GGAs, and HSE06 is a screened hybrid. A shift is a core electron's binding energy, as XPS sees it, less its element's mean in the perfect cell. An initial-state shift has no hole, and is that of the depth of r²SCAN's 1s level, for the metals too. A shift with the hole comes from the cost in total energy of taking an electron from one atom's O 1s, In 3d, Ga 2p or Zn 2p shell and out of the cell, while the valence electrons relax, without spin, and the atoms and the other core electrons are held. That cost less the 1s level's depth is set against its mean over eight O, or two atoms of that metal, drawn at random from the perfect cell, and the difference is added to the initial-state shift. A defect's cell is aligned with the perfect one on the levels of the half of the atoms that lie furthest from the defect. The atoms described are any hydroxyl's O, the nearest metal to any H on metal and, where electrons are trapped, the nearby metal or pair of metals whose spheres gain most s electrons in r²SCAN. Beside an H, those must also match the metals that hold the electrons in our DFT code. If that leaves no O or no metal, the most changed one is added, which is that within 4 Å whose 1s level the defect moves most, up or down. In, Ga and Zn count as bonded to O within 2.65, 2.35 and 2.5 Å, and to H within 2.45, 2.2 and 2.25, and H to O within 1.3. An initial-state shift can have the wrong sign beside a defect: in our first 450 or so defects, r²SCAN's hole added 0.4 to 1.0 eV at a hydroxyl, and took 0.3 to 1.0 eV from a metal with trapped electrons, 0.2 ± 0.1 from a hydride's metal and 0.1 ± 0.2 from an O beside a vacancy. Beside a charged defect that was alone, with no free carriers, the shifts would be roughly 0.2 eV higher for each positive charge and lower for each negative one, which can be 100% of them, and that isn't added. The few drawn atoms leave the zero of the shifts with a hole unsure by about 0.04 eV, or 8% of a shift of 0.5 eV. In five defects' cells, a cutoff of 600 eV or four k-points moved r²SCAN's shifts by at most 0.01 eV, or 2% of their mean size. Between gases, such shifts were within about 5% of those of PySCF with all electrons, though each metal had only two or three gases. No larger cell was tried, and no second code has repeated a film. Against hydroxyls' measured O 1s shifts in eight crystalline hydroxides and oxyhydroxides, r²SCAN's were 14% (0.16 eV) off on average, mostly too small, which passes our bar of 25%. LAK's and HSE06's were 12% off. In amorphous InGaZnO₄, ZnGa₂O₄ and ZnAl₂O₄, seven separations of O 1s from a metal's line, less the same in that metal's own oxide, were 92% (0.23 eV) off in r²SCAN, which misses that bar, though the sources themselves scatter by 0.1 to 0.3 eV. The shifts of metal–metal bonds in GaSe and InSe had the right sign and were 33% too small, but are too few for a test. No shift at a vacancy or a hydride was checked."], "members": [{"note": "Its form leaves a lasting rearrangement of the film. Its form lies over another that a wider search found at its site. Its form is of a sort that in HSE06 is almost never as stable as charge +1, except in Ga-rich films with no In.", "r²SCAN": -0.09, "LAK": -0.1, "HSE06": -0.08}, {"member": "cell 1, site 81, Ga 43 (3 O and 1 H)", "note": "Its form lies over another that a wider search found at its site. Its form is of a sort that in HSE06 is almost never as stable as charge +1, except in Ga-rich films with no In.", "r²SCAN": 0.16, "LAK": 0.16}, {"member": "cell 1, site 97, Ga 32 (3 O and 1 H)", "note": "Its form is shallow in r²SCAN, and may ionise in a larger cell. Its form leaves a lasting rearrangement of the film. Its form lies over another that a wider search found at its site. Its form is of a sort that in HSE06 is almost never as stable as charge +1, except in Ga-rich films with no In.", "r²SCAN": -0.01, "LAK": -0.03, "HSE06": 0.01}, {"member": "cell 1, site 97, from a later search, Ga 32 (3 O and 1 H)", "note": "Its form is shallow in r²SCAN, and may ionise in a larger cell. Its form lies over another that a wider search found at its site. Its form is of a sort that in HSE06 is almost never as stable as charge +1, except in Ga-rich films with no In.", "r²SCAN": -0.63, "LAK": -0.67, "HSE06": -0.67}, {"member": "cell 1, site 97, from a still later search, Ga 30 (4 O and 1 H)", "note": "Its form is shallow in r²SCAN, and may ionise in a larger cell. Its form leaves a lasting rearrangement of the film. Its form lies over another that a wider search found at its site. Its form is of a sort that in HSE06 is almost never as stable as charge +1, except in Ga-rich films with no In.", "r²SCAN": 0.08, "LAK": 0.1}, {"member": "cell 1, site 98, from a later search, Ga 42 (3 O and 1 H)", "note": "Its form is shallow in r²SCAN, and may ionise in a larger cell. Its form is of a sort that in HSE06 is almost never as stable as charge +1, except in Ga-rich films with no In."}, {"member": "cell 2, site 148, Ga 24 (4 O and 1 H)", "note": "Its form is shallow in r²SCAN, and may ionise in a larger cell. Its form is of a sort that in HSE06 is almost never as stable as charge +1, except in Ga-rich films with no In.", "r²SCAN": 0.22, "LAK": 0.26, "HSE06": 0.2}, {"member": "cell 2, site 83, Ga 42 (3 O and 1 H)", "note": "Its form is shallow in r²SCAN, and may ionise in a larger cell. Its form lies over another that a wider search found at its site. Its form is of a sort that in HSE06 is almost never as stable as charge +1, except in Ga-rich films with no In."}, {"note": "Its form leaves a lasting rearrangement of the film. Its form lies over another that a wider search found at its site. Its form is of a sort that in HSE06 is almost never as stable as charge +1, except in Ga-rich films with no In.", "r²SCAN": -0.19, "HSE06": -0.22}, {"member": "cell 4, site 130, from a later search, Ga 25 (4 O and 1 H)", "note": "Its form is shallow in r²SCAN, and may ionise in a larger cell. Its form lies over another that a wider search found at its site. Its form is of a sort that in HSE06 is almost never as stable as charge +1, except in Ga-rich films with no In.", "r²SCAN": -0.2, "LAK": -0.2, "HSE06": -0.23}, {"member": "cell 4, site 136, Ga 31 (5 O and 1 H)", "note": "Its form lies over another that a wider search found at its site. Its form is of a sort that in HSE06 is almost never as stable as charge +1, except in Ga-rich films with no In.", "r²SCAN": -0.41, "LAK": -0.4, "HSE06": -0.43}, {"member": "cell 4, site 162, from a later search, Ga 27 (4 O and 1 H)", "note": "Its form is shallow in r²SCAN, and may ionise in a larger cell. Its form lies over another that a wider search found at its site. Its form is of a sort that in HSE06 is almost never as stable as charge +1, except in Ga-rich films with no In."}, {"member": "cell 4, site 73, Ga 40 (3 O and 1 H)", "note": "Its form is shallow in r²SCAN, and may ionise in a larger cell. Its form lies over another that a wider search found at its site. Its form is of a sort that in HSE06 is almost never as stable as charge +1, except in Ga-rich films with no In.", "r²SCAN": -0.19, "LAK": -0.21, "HSE06": -0.24}, {"member": "cell 5, site 152, Ga 24 (3 O and 1 H)", "note": "Its form is shallow in r²SCAN, and may ionise in a larger cell. Its form is of a sort that in HSE06 is almost never as stable as charge +1, except in Ga-rich films with no In.", "r²SCAN": 0.01, "LAK": -0.01, "HSE06": -0.06}, {"member": "cell 5, site 159, Ga 38 (3 O and 1 H)", "note": "Its form is shallow in r²SCAN, and may ionise in a larger cell. Its form is of a sort that in HSE06 is almost never as stable as charge +1, except in Ga-rich films with no In.", "r²SCAN": -0.1}, {"member": "cell 5, site 96, Ga 27 (3 O and 1 H)", "note": "Its form lies over another that a wider search found at its site. Its form is of a sort that in HSE06 is almost never as stable as charge +1, except in Ga-rich films with no In.", "r²SCAN": -0.3, "HSE06": -0.32}, {"member": "cell 6, site 131, Ga 47 (4 O and 1 H)", "note": "Its form is shallow in r²SCAN, and may ionise in a larger cell. Its form lies over another that a wider search found at its site. Its form is of a sort that in HSE06 is almost never as stable as charge +1, except in Ga-rich films with no In.", "r²SCAN": -0.49, "LAK": -0.51, "HSE06": -0.52}, {"member": "cell 6, site 161, Ga 35 (4 O and 1 H)", "note": "Its form lies over another that a wider search found at its site. Its form is of a sort that in HSE06 is almost never as stable as charge +1, except in Ga-rich films with no In.", "HSE06": -0.4}, {"member": "cell 7, site 105, from a later search, Ga 29 (4 O and 1 H)", "note": "Its form is shallow in r²SCAN, and may ionise in a larger cell. Its form is of a sort that in HSE06 is almost never as stable as charge +1, except in Ga-rich films with no In. Its form relaxes to another structure in HSE06.", "r²SCAN": -0.08, "LAK": -0.05, "HSE06": -0.1}, {"member": "cell 7, site 126, Ga 40 (4 O and 1 H)", "note": "Its form leaves a lasting rearrangement of the film. Its form lies over another that a wider search found at its site. Its form is of a sort that in HSE06 is almost never as stable as charge +1, except in Ga-rich films with no In.", "LAK": -0.32}, {"member": "cell 7, site 153, Ga 34 (3 O and 1 H)", "note": "Its form is shallow in r²SCAN, and may ionise in a larger cell. Its form leaves a lasting rearrangement of the film. Its form is of a sort that in HSE06 is almost never as stable as charge +1, except in Ga-rich films with no In.", "r²SCAN": -0.03, "LAK": -0.04, "HSE06": -0.05}, {"note": "Its form leaves a lasting rearrangement of the film. Its form lies over another that a wider search found at its site. Its form is of a sort that in HSE06 is almost never as stable as charge +1, except in Ga-rich films with no In.", "r²SCAN": -0.26, "LAK": -0.32, "HSE06": -0.31}, {"member": "cell 8, site 121, Ga 27 (3 O and 1 H)", "note": "Its form is shallow in r²SCAN, and may ionise in a larger cell. Its form is of a sort that in HSE06 is almost never as stable as charge +1, except in Ga-rich films with no In.", "r²SCAN": 0.01, "LAK": -0.04, "HSE06": -0.01}, {"member": "cell 8, site 126, Ga 43 (4 O and 1 H)", "note": "Its form is shallow in r²SCAN, and may ionise in a larger cell. Its form is of a sort that in HSE06 is almost never as stable as charge +1, except in Ga-rich films with no In.", "r²SCAN": -0.46, "LAK": -0.48, "HSE06": -0.51}]}, {"quantity": "the O 1s shift of the most changed O within 4 Å at charge +1, with the hole, in eV", "methods_and_checks": ["Plane-wave PAW DFT in VASP 6.6.1, with the potentials In_d, Ga_d_GW, Zn, O and H, at 450 eV, in a periodic amorphous cell of about 72 metal atoms, made self-consistent at the one k-point (¼, ¼, ¼). Each run begins with a rough one in PBEsol, which in a charged cell gives a BRMIX warning, as it starts from neutral atoms. Every run is a single point at a structure that r²SCAN relaxed in our DFT code, in a cell that a learned potential had quenched. A defect's structure is a minimum from a search about one site. It needn't be the lowest there, nor its charge the stable one. The cell has one defect for about 100 O, and a uniform background cancels any charge. Its O are matched to the perfect film's by the least movement, which also names any vacant site, and a distance from the defect is from the nearest of that site and its H. r²SCAN and LAK are meta-GGAs, and HSE06 is a screened hybrid. A shift is a core electron's binding energy, as XPS sees it, less its element's mean in the perfect cell. An initial-state shift has no hole, and is that of the depth of r²SCAN's 1s level, for the metals too. A shift with the hole comes from the cost in total energy of taking an electron from one atom's O 1s, In 3d, Ga 2p or Zn 2p shell and out of the cell, while the valence electrons relax, without spin, and the atoms and the other core electrons are held. That cost less the 1s level's depth is set against its mean over eight O, or two atoms of that metal, drawn at random from the perfect cell, and the difference is added to the initial-state shift. A defect's cell is aligned with the perfect one on the levels of the half of the atoms that lie furthest from the defect. The atoms described are any hydroxyl's O, the nearest metal to any H on metal and, where electrons are trapped, the nearby metal or pair of metals whose spheres gain most s electrons in r²SCAN. Beside an H, those must also match the metals that hold the electrons in our DFT code. If that leaves no O or no metal, the most changed one is added, which is that within 4 Å whose 1s level the defect moves most, up or down. In, Ga and Zn count as bonded to O within 2.65, 2.35 and 2.5 Å, and to H within 2.45, 2.2 and 2.25, and H to O within 1.3. An initial-state shift can have the wrong sign beside a defect: in our first 450 or so defects, r²SCAN's hole added 0.4 to 1.0 eV at a hydroxyl, and took 0.3 to 1.0 eV from a metal with trapped electrons, 0.2 ± 0.1 from a hydride's metal and 0.1 ± 0.2 from an O beside a vacancy. Beside a charged defect that was alone, with no free carriers, the shifts would be roughly 0.2 eV higher for each positive charge and lower for each negative one, which can be 100% of them, and that isn't added. The few drawn atoms leave the zero of the shifts with a hole unsure by about 0.04 eV, or 8% of a shift of 0.5 eV. In five defects' cells, a cutoff of 600 eV or four k-points moved r²SCAN's shifts by at most 0.01 eV, or 2% of their mean size. Between gases, such shifts were within about 5% of those of PySCF with all electrons, though each metal had only two or three gases. No larger cell was tried, and no second code has repeated a film. Against hydroxyls' measured O 1s shifts in eight crystalline hydroxides and oxyhydroxides, r²SCAN's were 14% (0.16 eV) off on average, mostly too small, which passes our bar of 25%. LAK's and HSE06's were 12% off. In amorphous InGaZnO₄, ZnGa₂O₄ and ZnAl₂O₄, seven separations of O 1s from a metal's line, less the same in that metal's own oxide, were 92% (0.23 eV) off in r²SCAN, which misses that bar, though the sources themselves scatter by 0.1 to 0.3 eV. The shifts of metal–metal bonds in GaSe and InSe had the right sign and were 33% too small, but are too few for a test. No shift at a vacancy or a hydride was checked."], "members": [{"note": "Its form leaves a lasting rearrangement of the film. Its form lies over another that a wider search found at its site."}, {"member": "cell 1, site 81, O 135 (InGaZn)", "note": "Its form leaves a lasting rearrangement of the film.", "r²SCAN": -0.04, "LAK": -0.03, "HSE06": -0.06}, {"member": "cell 1, site 94, O 136 (In2Ga)", "LAK": -0.16}, {"member": "cell 1, site 97, O 103 (In2GaZn)"}, {"member": "cell 1, site 98, O 162 (In2GaZn)", "r²SCAN": 0.01, "LAK": -0.01, "HSE06": 0.01}, {"member": "cell 2, site 100, O 139 (In2Zn2)", "r²SCAN": 0.21, "LAK": 0.22, "HSE06": 0.19}, {"member": "cell 2, site 134, O 144 (In2GaZn)", "note": "Its form relaxes to another structure in HSE06.", "LAK": -0.19, "HSE06": -0.2}, {"member": "cell 2, site 136, O 92 (GaZn2)", "note": "Its form leaves a lasting rearrangement of the film.", "r²SCAN": 0.74, "LAK": 0.76, "HSE06": 0.74}, {"member": "cell 2, site 148, O 146 (InZn3)", "note": "Its form lies over another that a wider search found at its site.", "r²SCAN": 0.4, "LAK": 0.4}, {"member": "cell 2, site 164, O 127 (In3)", "r²SCAN": 0.04, "LAK": 0.07, "HSE06": 0.07}, {"note": "Its form leaves a lasting rearrangement of the film.", "r²SCAN": 0.07, "LAK": 0.08, "HSE06": 0.09}, {"member": "cell 3, site 110, O 127 (GaZn2)", "note": "Its form leaves a lasting rearrangement of the film.", "r²SCAN": 0.66, "LAK": 0.67, "HSE06": 0.68}, {"member": "cell 3, site 119, O 95 (InGa2Zn)", "r²SCAN": 0.97, "LAK": 1.0, "HSE06": 1.02}, {"r²SCAN": 0.52, "LAK": 0.51}, {"member": "cell 3, site 151, O 136 (In3Zn)", "LAK": 0.18, "HSE06": 0.21}, {"member": "cell 3, site 72, O 80 (InZn2)", "HSE06": -0.41}, {"member": "cell 3, site 99, O 159 (In3Zn)", "r²SCAN": -0.24, "LAK": -0.22, "HSE06": -0.23}, {"member": "cell 4, site 102, O 115 (In2Zn2)", "r²SCAN": -0.22, "HSE06": -0.26}, {"member": "cell 4, site 130, O 91 (In3Ga)", "r²SCAN": -0.1, "LAK": -0.07, "HSE06": -0.1}, {"member": "cell 4, site 136, O 132 (InGa2Zn)", "note": "Its form leaves a lasting rearrangement of the film.", "r²SCAN": 0.52, "HSE06": 0.52}, {"member": "cell 4, site 162, O 78 (InGaZn)", "r²SCAN": 0.44, "LAK": 0.48, "HSE06": 0.46}, {"member": "cell 4, site 73, O 163 (In2Ga2)", "r²SCAN": -0.49, "LAK": -0.49, "HSE06": -0.51}, {"member": "cell 4, site 92, O 146 (In2Ga2)", "r²SCAN": 0.42, "LAK": 0.46, "HSE06": 0.44}, {"member": "cell 5, site 102, O 100 (InGaZn)", "r²SCAN": -0.19, "LAK": -0.19, "HSE06": -0.19}, {"member": "cell 5, site 159, O 128 (InGaZn2)"}, {"member": "cell 5, site 89, O 137 (In2Zn)", "note": "Its form leaves a lasting rearrangement of the film."}, {"member": "cell 5, site 92, O 76 (InGa2)", "r²SCAN": 0.89, "LAK": 0.93, "HSE06": 0.96}, {"member": "cell 5, site 96, O 144 (In2GaZn)", "r²SCAN": 0.54}, {"member": "cell 6, site 119, O 166 (In2GaZn)", "r²SCAN": 0.25, "LAK": 0.25, "HSE06": 0.28}, {"member": "cell 6, site 131, O 87 (InGa2)", "r²SCAN": 0.51, "LAK": 0.54, "HSE06": 0.54}, {"member": "cell 6, site 132, O 86 (GaZn2)", "r²SCAN": -0.41, "LAK": -0.4, "HSE06": -0.46}, {"member": "cell 6, site 161, O 95 (In2Ga)", "r²SCAN": -0.27, "LAK": -0.25, "HSE06": -0.26}, {"member": "cell 6, site 166, O 130 (InGaZn)", "r²SCAN": 0.09, "HSE06": 0.09}, {"r²SCAN": 0.85, "LAK": 0.85, "HSE06": 0.88}, {"member": "cell 7, site 105, O 149 (InGaZn2)", "note": "Its form relaxes to another structure in HSE06.", "r²SCAN": 0.64, "LAK": 0.65, "HSE06": 0.65}, {"note": "Its form leaves a lasting rearrangement of the film.", "LAK": 0.16, "HSE06": 0.16}, {"note": "Its form leaves a lasting rearrangement of the film."}, {"member": "cell 7, site 126, O 122 (InGa2)", "r²SCAN": 0.41, "LAK": 0.43, "HSE06": 0.43}, {"member": "cell 7, site 153, O 148 (InZn2)", "r²SCAN": -0.21, "LAK": -0.22, "HSE06": -0.23}, {"r²SCAN": 0.45, "LAK": 0.47, "HSE06": 0.45}, {"note": "Its form lies over another that a wider search found at its site."}, {"member": "cell 8, site 121, O 75 (In2Zn2)", "r²SCAN": -0.07, "LAK": -0.1, "HSE06": -0.09}, {"member": "cell 8, site 126, O 87 (In2Ga)", "note": "Its form leaves a lasting rearrangement of the film. Its form lies over another that a wider search found at its site.", "r²SCAN": 0.18, "LAK": 0.19, "HSE06": 0.2}, {"member": "cell 8, site 155, O 115 (In3Zn)", "r²SCAN": -0.03, "LAK": -0.03, "HSE06": -0.02}, {"member": "cell 8, site 160, O 103 (InZn3)", "r²SCAN": -0.18, "LAK": -0.21, "HSE06": -0.23}]}, {"quantity": "the O 1s shift of the most changed O within 4 Å at charge −1 (with two electrons trapped on metals), with the hole, in eV", "methods_and_checks": ["Plane-wave PAW DFT in VASP 6.6.1, with the potentials In_d, Ga_d_GW, Zn, O and H, at 450 eV, in a periodic amorphous cell of about 72 metal atoms, made self-consistent at the one k-point (¼, ¼, ¼). Each run begins with a rough one in PBEsol, which in a charged cell gives a BRMIX warning, as it starts from neutral atoms. Every run is a single point at a structure that r²SCAN relaxed in our DFT code, in a cell that a learned potential had quenched. A defect's structure is a minimum from a search about one site. It needn't be the lowest there, nor its charge the stable one. The cell has one defect for about 100 O, and a uniform background cancels any charge. Its O are matched to the perfect film's by the least movement, which also names any vacant site, and a distance from the defect is from the nearest of that site and its H. r²SCAN and LAK are meta-GGAs, and HSE06 is a screened hybrid. A shift is a core electron's binding energy, as XPS sees it, less its element's mean in the perfect cell. An initial-state shift has no hole, and is that of the depth of r²SCAN's 1s level, for the metals too. A shift with the hole comes from the cost in total energy of taking an electron from one atom's O 1s, In 3d, Ga 2p or Zn 2p shell and out of the cell, while the valence electrons relax, without spin, and the atoms and the other core electrons are held. That cost less the 1s level's depth is set against its mean over eight O, or two atoms of that metal, drawn at random from the perfect cell, and the difference is added to the initial-state shift. A defect's cell is aligned with the perfect one on the levels of the half of the atoms that lie furthest from the defect. The atoms described are any hydroxyl's O, the nearest metal to any H on metal and, where electrons are trapped, the nearby metal or pair of metals whose spheres gain most s electrons in r²SCAN. Beside an H, those must also match the metals that hold the electrons in our DFT code. If that leaves no O or no metal, the most changed one is added, which is that within 4 Å whose 1s level the defect moves most, up or down. In, Ga and Zn count as bonded to O within 2.65, 2.35 and 2.5 Å, and to H within 2.45, 2.2 and 2.25, and H to O within 1.3. An initial-state shift can have the wrong sign beside a defect: in our first 450 or so defects, r²SCAN's hole added 0.4 to 1.0 eV at a hydroxyl, and took 0.3 to 1.0 eV from a metal with trapped electrons, 0.2 ± 0.1 from a hydride's metal and 0.1 ± 0.2 from an O beside a vacancy. Beside a charged defect that was alone, with no free carriers, the shifts would be roughly 0.2 eV higher for each positive charge and lower for each negative one, which can be 100% of them, and that isn't added. The few drawn atoms leave the zero of the shifts with a hole unsure by about 0.04 eV, or 8% of a shift of 0.5 eV. In five defects' cells, a cutoff of 600 eV or four k-points moved r²SCAN's shifts by at most 0.01 eV, or 2% of their mean size. Between gases, such shifts were within about 5% of those of PySCF with all electrons, though each metal had only two or three gases. No larger cell was tried, and no second code has repeated a film. Against hydroxyls' measured O 1s shifts in eight crystalline hydroxides and oxyhydroxides, r²SCAN's were 14% (0.16 eV) off on average, mostly too small, which passes our bar of 25%. LAK's and HSE06's were 12% off. In amorphous InGaZnO₄, ZnGa₂O₄ and ZnAl₂O₄, seven separations of O 1s from a metal's line, less the same in that metal's own oxide, were 92% (0.23 eV) off in r²SCAN, which misses that bar, though the sources themselves scatter by 0.1 to 0.3 eV. The shifts of metal–metal bonds in GaSe and InSe had the right sign and were 33% too small, but are too few for a test. No shift at a vacancy or a hydride was checked."], "members": [{"note": "Its form leaves a lasting rearrangement of the film. Its form lies over another that a wider search found at its site. Its form is of a sort that in HSE06 is almost never as stable as charge +1, except in Ga-rich films with no In.", "r²SCAN": 0.42, "LAK": 0.41, "HSE06": 0.44}, {"note": "Its form is shallow in r²SCAN, and may ionise in a larger cell. Its form is of a sort that in HSE06 is almost never as stable as charge +1, except in Ga-rich films with no In.", "r²SCAN": -0.1, "LAK": -0.1, "HSE06": -0.09}, {"note": "Its form is shallow in r²SCAN, and may ionise in a larger cell. Its form lies over another that a wider search found at its site. Its form is of a sort that in HSE06 is almost never as stable as charge +1, except in Ga-rich films with no In.", "r²SCAN": -0.23, "LAK": -0.24, "HSE06": -0.23}, {"note": "Its form is shallow in r²SCAN, and may ionise in a larger cell. Its form is of a sort that in HSE06 is almost never as stable as charge +1, except in Ga-rich films with no In.", "r²SCAN": -0.98, "LAK": -1.01, "HSE06": -1.01}, {"member": "cell 1, site 81, O 99 (In2Ga)", "note": "Its form lies over another that a wider search found at its site. Its form is of a sort that in HSE06 is almost never as stable as charge +1, except in Ga-rich films with no In.", "LAK": -0.08, "HSE06": -0.09}, {"member": "cell 1, site 81, from a later search, O 155 (In2Zn2)", "note": "Its form lies over another that a wider search found at its site. Its form is of a sort that in HSE06 is almost never as stable as charge +1, except in Ga-rich films with no In.", "r²SCAN": -0.55, "LAK": -0.55, "HSE06": -0.58}, {"member": "cell 1, site 94, O 139 (In3Zn)", "note": "Its form is shallow in r²SCAN, and may ionise in a larger cell. Its form lies over another that a wider search found at its site. Its form is of a sort that in HSE06 is almost never as stable as charge +1, except in Ga-rich films with no In.", "r²SCAN": -0.66, "LAK": -0.66, "HSE06": -0.65}, {"member": "cell 1, site 94, from a later search, O 94 (InGaZn2)", "note": "Its form is shallow in r²SCAN, and may ionise in a larger cell. Its form lies over another that a wider search found at its site. Its form is of a sort that in HSE06 is almost never as stable as charge +1, except in Ga-rich films with no In.", "LAK": 0.25, "HSE06": 0.26}, {"member": "cell 1, site 97, O 128 (Ga2Zn)", "note": "Its form is shallow in r²SCAN, and may ionise in a larger cell. Its form leaves a lasting rearrangement of the film. Its form lies over another that a wider search found at its site. Its form is of a sort that in HSE06 is almost never as stable as charge +1, except in Ga-rich films with no In.", "r²SCAN": -0.28, "LAK": -0.28, "HSE06": -0.3}, {"member": "cell 1, site 97, from a later search, O 128 (Ga2Zn)", "note": "Its form is shallow in r²SCAN, and may ionise in a larger cell. Its form lies over another that a wider search found at its site. Its form is of a sort that in HSE06 is almost never as stable as charge +1, except in Ga-rich films with no In.", "r²SCAN": -0.2, "LAK": -0.2, "HSE06": -0.23}, {"member": "cell 1, site 97, from a still later search, O 146 (InGaZn)", "note": "Its form is shallow in r²SCAN, and may ionise in a larger cell. Its form leaves a lasting rearrangement of the film. Its form lies over another that a wider search found at its site. Its form is of a sort that in HSE06 is almost never as stable as charge +1, except in Ga-rich films with no In.", "r²SCAN": -0.52}, {"member": "cell 1, site 98, O 158 (Ga2)", "note": "Its form is shallow in r²SCAN, and may ionise in a larger cell. Its form lies over another that a wider search found at its site. Its form is of a sort that in HSE06 is almost never as stable as charge +1, except in Ga-rich films with no In.", "r²SCAN": -0.46, "LAK": -0.44, "HSE06": -0.49}, {"member": "cell 1, site 98, from a later search, O 165 (InGaZn2)", "note": "Its form is shallow in r²SCAN, and may ionise in a larger cell. Its form is of a sort that in HSE06 is almost never as stable as charge +1, except in Ga-rich films with no In.", "r²SCAN": -0.09, "LAK": -0.09}, {"member": "cell 2, site 100, O 143 (In2Ga)", "note": "Its form is shallow in r²SCAN, and may ionise in a larger cell. Its form is of a sort that in HSE06 is almost never as stable as charge +1, except in Ga-rich films with no In.", "r²SCAN": 0.16, "LAK": 0.16, "HSE06": 0.2}, {"note": "Its form is shallow in r²SCAN, and may ionise in a larger cell. Its form leaves a lasting rearrangement of the film. Its form lies over another that a wider search found at its site. Its form is of a sort that in HSE06 is almost never as stable as charge +1, except in Ga-rich films with no In.", "LAK": 0.58}, {"note": "Its form leaves a lasting rearrangement of the film. Its form lies over another that a wider search found at its site. Its form is of a sort that in HSE06 is almost never as stable as charge +1, except in Ga-rich films with no In.", "r²SCAN": 0.9, "LAK": 0.9, "HSE06": 0.93}, {"member": "cell 2, site 136, from a later search, O 152 (Ga2)", "note": "Its form is of a sort that in HSE06 is almost never as stable as charge +1, except in Ga-rich films with no In.", "r²SCAN": -0.18, "HSE06": -0.2}, {"member": "cell 2, site 148, O 135 (Ga2Zn)", "note": "Its form is shallow in r²SCAN, and may ionise in a larger cell. Its form is of a sort that in HSE06 is almost never as stable as charge +1, except in Ga-rich films with no In.", "r²SCAN": -0.02, "LAK": -0.03, "HSE06": -0.04}, {"member": "cell 2, site 164, O 138 (GaZn2)", "note": "Its form lies over another that a wider search found at its site. Its form is of a sort that in HSE06 is almost never as stable as charge +1, except in Ga-rich films with no In.", "r²SCAN": -0.21, "LAK": -0.23, "HSE06": -0.26}, {"member": "cell 2, site 83, O 103 (InGaZn)", "note": "Its form is shallow in r²SCAN, and may ionise in a larger cell. Its form lies over another that a wider search found at its site. Its form is of a sort that in HSE06 is almost never as stable as charge +1, except in Ga-rich films with no In.", "r²SCAN": -0.75, "LAK": -0.78, "HSE06": -0.82}, {"member": "cell 3, site 110, O 154 (InGa)", "note": "Its form is shallow in r²SCAN, and may ionise in a larger cell. Its form leaves a lasting rearrangement of the film. Its form lies over another that a wider search found at its site. Its form is of a sort that in HSE06 is almost never as stable as charge +1, except in Ga-rich films with no In.", "r²SCAN": -0.93, "LAK": -0.91, "HSE06": -0.95}, {"member": "cell 3, site 119, O 122 (Ga2Zn)", "note": "Its form is of a sort that in HSE06 is almost never as stable as charge +1, except in Ga-rich films with no In.", "r²SCAN": -0.21, "LAK": -0.23, "HSE06": -0.24}, {"note": "Its form leaves a lasting rearrangement of the film. Its form lies over another that a wider search found at its site. Its form is of a sort that in HSE06 is almost never as stable as charge +1, except in Ga-rich films with no In.", "r²SCAN": -0.75, "LAK": -0.83, "HSE06": -0.85}, {"member": "cell 3, site 151, O 136 (In2Zn)", "note": "Its form is of a sort that in HSE06 is almost never as stable as charge +1, except in Ga-rich films with no In.", "r²SCAN": -0.93, "LAK": -0.99, "HSE06": -0.95}, {"member": "cell 3, site 72, O 80 (InZn3)", "note": "Its form is of a sort that in HSE06 is almost never as stable as charge +1, except in Ga-rich films with no In."}, {"note": "Its form lies over another that a wider search found at its site. Its form is of a sort that in HSE06 is almost never as stable as charge +1, except in Ga-rich films with no In.", "r²SCAN": -1.09, "LAK": -1.11, "HSE06": -1.15}, {"member": "cell 3, site 99, from a later search, O 161 (InGaZn2)", "note": "Its form lies over another that a wider search found at its site. Its form is of a sort that in HSE06 is almost never as stable as charge +1, except in Ga-rich films with no In.", "r²SCAN": 0.26, "LAK": 0.23, "HSE06": 0.26}, {"member": "cell 4, site 102, O 99 (Ga2Zn2)", "note": "Its form lies over another that a wider search found at its site. Its form is of a sort that in HSE06 is almost never as stable as charge +1, except in Ga-rich films with no In.", "r²SCAN": -0.63, "LAK": -0.67, "HSE06": -0.68}, {"note": "Its form is shallow in r²SCAN, and may ionise in a larger cell. Its form lies over another that a wider search found at its site. Its form is of a sort that in HSE06 is almost never as stable as charge +1, except in Ga-rich films with no In.", "r²SCAN": -1.05, "LAK": -1.14, "HSE06": -1.2}, {"member": "cell 4, site 130, from a later search, O 96 (Ga2Zn2)", "note": "Its form is shallow in r²SCAN, and may ionise in a larger cell. Its form lies over another that a wider search found at its site. Its form is of a sort that in HSE06 is almost never as stable as charge +1, except in Ga-rich films with no In.", "HSE06": 0.1}, {"member": "cell 4, site 136, O 105 (In3)", "note": "Its form lies over another that a wider search found at its site. Its form is of a sort that in HSE06 is almost never as stable as charge +1, except in Ga-rich films with no In.", "r²SCAN": -1.23, "LAK": -1.27, "HSE06": -1.27}, {"member": "cell 4, site 162, O 112 (InGa2)", "note": "Its form lies over another that a wider search found at its site. Its form is of a sort that in HSE06 is almost never as stable as charge +1, except in Ga-rich films with no In. Its form relaxes to another structure in HSE06.", "r²SCAN": -0.91, "LAK": -0.95, "HSE06": -0.93}, {"member": "cell 4, site 162, from a later search, O 78 (InGaZn)", "note": "Its form is shallow in r²SCAN, and may ionise in a larger cell. Its form lies over another that a wider search found at its site. Its form is of a sort that in HSE06 is almost never as stable as charge +1, except in Ga-rich films with no In.", "r²SCAN": 0.09, "HSE06": 0.06}, {"member": "cell 4, site 73, O 163 (In2Ga)", "note": "Its form is shallow in r²SCAN, and may ionise in a larger cell. Its form lies over another that a wider search found at its site. Its form is of a sort that in HSE06 is almost never as stable as charge +1, except in Ga-rich films with no In.", "r²SCAN": -0.09, "LAK": -0.06, "HSE06": -0.06}, {"member": "cell 4, site 92, O 130 (In2Ga)", "note": "Its form lies over another that a wider search found at its site. Its form is of a sort that in HSE06 is almost never as stable as charge +1, except in Ga-rich films with no In.", "r²SCAN": -0.4, "LAK": -0.4, "HSE06": -0.4}, {"member": "cell 4, site 92, from a later search, O 144 (In2GaZn)", "note": "Its form is shallow in r²SCAN, and may ionise in a larger cell. Its form is of a sort that in HSE06 is almost never as stable as charge +1, except in Ga-rich films with no In.", "r²SCAN": 0.2, "LAK": 0.16, "HSE06": 0.18}, {"member": "cell 5, site 102, O 128 (In2Zn2)", "note": "Its form lies over another that a wider search found at its site. Its form is of a sort that in HSE06 is almost never as stable as charge +1, except in Ga-rich films with no In.", "r²SCAN": -0.24, "LAK": -0.27, "HSE06": -0.23}, {"member": "cell 5, site 102, from a later search, O 81 (InZn3)", "note": "Its form is shallow in r²SCAN, and may ionise in a larger cell. Its form lies over another that a wider search found at its site. Its form is of a sort that in HSE06 is almost never as stable as charge +1, except in Ga-rich films with no In.", "r²SCAN": -0.8, "LAK": -0.85, "HSE06": -0.88}, {"member": "cell 5, site 152, O 146 (In2Ga)", "note": "Its form is shallow in r²SCAN, and may ionise in a larger cell. Its form is of a sort that in HSE06 is almost never as stable as charge +1, except in Ga-rich films with no In.", "r²SCAN": 0.01, "LAK": 0.01, "HSE06": 0.02}, {"member": "cell 5, site 159, O 151 (Ga2Zn)", "note": "Its form is shallow in r²SCAN, and may ionise in a larger cell. Its form is of a sort that in HSE06 is almost never as stable as charge +1, except in Ga-rich films with no In.", "r²SCAN": -0.21, "LAK": -0.23, "HSE06": -0.23}, {"member": "cell 5, site 89, O 81 (InZn3)", "note": "Its form leaves a lasting rearrangement of the film. Its form is of a sort that in HSE06 is almost never as stable as charge +1, except in Ga-rich films with no In.", "LAK": -0.86, "HSE06": -0.84}, {"member": "cell 5, site 92, O 146 (In2Ga)", "note": "Its form lies over another that a wider search found at its site. Its form is of a sort that in HSE06 is almost never as stable as charge +1, except in Ga-rich films with no In.", "r²SCAN": -0.08, "LAK": -0.05, "HSE06": -0.06}, {"member": "cell 5, site 92, from a later search, O 146 (In2Ga)", "note": "Its form is shallow in r²SCAN, and may ionise in a larger cell. Its form lies over another that a wider search found at its site. Its form is of a sort that in HSE06 is almost never as stable as charge +1, except in Ga-rich films with no In.", "r²SCAN": -0.19, "LAK": -0.16, "HSE06": -0.18}, {"member": "cell 5, site 96, O 144 (In2GaZn)", "note": "Its form lies over another that a wider search found at its site. Its form is of a sort that in HSE06 is almost never as stable as charge +1, except in Ga-rich films with no In.", "r²SCAN": 0.6, "LAK": 0.58, "HSE06": 0.67}, {"member": "cell 6, site 119, O 91 (InGaZn2)", "note": "Its form is shallow in r²SCAN, and may ionise in a larger cell. Its form is of a sort that in HSE06 is almost never as stable as charge +1, except in Ga-rich films with no In.", "LAK": -0.61, "HSE06": -0.63}, {"member": "cell 6, site 131, O 100 (GaZn2)", "note": "Its form is shallow in r²SCAN, and may ionise in a larger cell. Its form lies over another that a wider search found at its site. Its form is of a sort that in HSE06 is almost never as stable as charge +1, except in Ga-rich films with no In.", "r²SCAN": -0.96, "LAK": -1.0, "HSE06": -1.04}, {"member": "cell 6, site 132, O 153 (InZn3)", "note": "Its form is shallow in r²SCAN, and may ionise in a larger cell. Its form lies over another that a wider search found at its site. Its form is of a sort that in HSE06 is almost never as stable as charge +1, except in Ga-rich films with no In.", "LAK": -0.9, "HSE06": -0.88}, {"member": "cell 6, site 132, from a later search, O 86 (GaZn2)", "note": "Its form is of a sort that in HSE06 is almost never as stable as charge +1, except in Ga-rich films with no In.", "r²SCAN": -0.3}, {"member": "cell 6, site 161, O 125 (InGaZn)", "note": "Its form lies over another that a wider search found at its site. Its form is of a sort that in HSE06 is almost never as stable as charge +1, except in Ga-rich films with no In.", "r²SCAN": -0.31, "LAK": -0.31}, {"member": "cell 6, site 73, O 163 (InZn3)", "note": "Its form lies over another that a wider search found at its site. Its form is of a sort that in HSE06 is almost never as stable as charge +1, except in Ga-rich films with no In.", "r²SCAN": -0.87, "LAK": -0.94, "HSE06": -0.93}, {"member": "cell 6, site 73, from a later search, O 84 (InGaZn)", "note": "Its form is shallow in r²SCAN, and may ionise in a larger cell. Its form lies over another that a wider search found at its site. Its form is of a sort that in HSE06 is almost never as stable as charge +1, except in Ga-rich films with no In.", "r²SCAN": -0.45, "LAK": -0.46, "HSE06": -0.49}, {"member": "cell 7, site 105, O 109 (GaZn3)", "note": "Its form lies over another that a wider search found at its site. Its form is of a sort that in HSE06 is almost never as stable as charge +1, except in Ga-rich films with no In.", "r²SCAN": -0.2, "LAK": -0.24, "HSE06": -0.23}, {"note": "Its form is shallow in r²SCAN, and may ionise in a larger cell. Its form is of a sort that in HSE06 is almost never as stable as charge +1, except in Ga-rich films with no In. Its form relaxes to another structure in HSE06.", "r²SCAN": -0.23, "LAK": -0.26, "HSE06": -0.22}, {"note": "Its form is shallow in r²SCAN, and may ionise in a larger cell. Its form lies over another that a wider search found at its site. Its form is of a sort that in HSE06 is almost never as stable as charge +1, except in Ga-rich films with no In.", "LAK": -0.41, "HSE06": -0.4}, {"note": "Its form is of a sort that in HSE06 is almost never as stable as charge +1, except in Ga-rich films with no In.", "r²SCAN": -0.5, "LAK": -0.52, "HSE06": -0.49}, {"member": "cell 7, site 126, O 137 (InZn2)", "note": "Its form leaves a lasting rearrangement of the film. Its form lies over another that a wider search found at its site. Its form is of a sort that in HSE06 is almost never as stable as charge +1, except in Ga-rich films with no In.", "HSE06": -0.4}, {"note": "Its form is shallow in r²SCAN, and may ionise in a larger cell. Its form lies over another that a wider search found at its site. Its form is of a sort that in HSE06 is almost never as stable as charge +1, except in Ga-rich films with no In.", "r²SCAN": -0.81, "LAK": -0.87, "HSE06": -0.9}, {"member": "cell 7, site 153, O 148 (InZn3)", "note": "Its form is shallow in r²SCAN, and may ionise in a larger cell. Its form leaves a lasting rearrangement of the film. Its form is of a sort that in HSE06 is almost never as stable as charge +1, except in Ga-rich films with no In.", "r²SCAN": -1.25, "LAK": -1.32, "HSE06": -1.33}, {"note": "Its form is shallow in r²SCAN, and may ionise in a larger cell. Its form leaves a lasting rearrangement of the film. Its form is of a sort that in HSE06 is almost never as stable as charge +1, except in Ga-rich films with no In.", "r²SCAN": -0.5}, {"note": "Its form leaves a lasting rearrangement of the film. Its form lies over another that a wider search found at its site. Its form is of a sort that in HSE06 is almost never as stable as charge +1, except in Ga-rich films with no In."}, {"note": "Its form is of a sort that in HSE06 is almost never as stable as charge +1, except in Ga-rich films with no In."}, {"member": "cell 8, site 121, O 75 (In2Zn2)", "note": "Its form is shallow in r²SCAN, and may ionise in a larger cell. Its form is of a sort that in HSE06 is almost never as stable as charge +1, except in Ga-rich films with no In.", "r²SCAN": -0.3}, {"member": "cell 8, site 126, O 144 (GaZn2)", "note": "Its form is shallow in r²SCAN, and may ionise in a larger cell. Its form is of a sort that in HSE06 is almost never as stable as charge +1, except in Ga-rich films with no In.", "r²SCAN": -0.46, "LAK": -0.48}, {"member": "cell 8, site 155, O 96 (In2Zn)", "note": "Its form leaves a lasting rearrangement of the film. Its form lies over another that a wider search found at its site. Its form is of a sort that in HSE06 is almost never as stable as charge +1, except in Ga-rich films with no In.", "r²SCAN": -1.22, "LAK": -1.29, "HSE06": -1.24}, {"member": "cell 8, site 155, from a later search, O 108 (In2Zn2)", "note": "Its form is shallow in r²SCAN, and may ionise in a larger cell. Its form lies over another that a wider search found at its site. Its form is of a sort that in HSE06 is almost never as stable as charge +1, except in Ga-rich films with no In.", "r²SCAN": -0.86, "LAK": -0.87, "HSE06": -0.92}, {"member": "cell 8, site 160, O 165 (In2Ga)", "note": "Its form lies over another that a wider search found at its site. Its form is of a sort that in HSE06 is almost never as stable as charge +1, except in Ga-rich films with no In.", "r²SCAN": -0.98, "LAK": -1.01, "HSE06": -1.03}]}, {"quantity": "the Zn 2p shift of the nearest metal to an H on metal at charge +1, with the hole, in eV", "methods_and_checks": ["Plane-wave PAW DFT in VASP 6.6.1, with the potentials In_d, Ga_d_GW, Zn, O and H, at 450 eV, in a periodic amorphous cell of about 72 metal atoms, made self-consistent at the one k-point (¼, ¼, ¼). Each run begins with a rough one in PBEsol, which in a charged cell gives a BRMIX warning, as it starts from neutral atoms. Every run is a single point at a structure that r²SCAN relaxed in our DFT code, in a cell that a learned potential had quenched. A defect's structure is a minimum from a search about one site. It needn't be the lowest there, nor its charge the stable one. The cell has one defect for about 100 O, and a uniform background cancels any charge. Its O are matched to the perfect film's by the least movement, which also names any vacant site, and a distance from the defect is from the nearest of that site and its H. r²SCAN and LAK are meta-GGAs, and HSE06 is a screened hybrid. A shift is a core electron's binding energy, as XPS sees it, less its element's mean in the perfect cell. An initial-state shift has no hole, and is that of the depth of r²SCAN's 1s level, for the metals too. A shift with the hole comes from the cost in total energy of taking an electron from one atom's O 1s, In 3d, Ga 2p or Zn 2p shell and out of the cell, while the valence electrons relax, without spin, and the atoms and the other core electrons are held. That cost less the 1s level's depth is set against its mean over eight O, or two atoms of that metal, drawn at random from the perfect cell, and the difference is added to the initial-state shift. A defect's cell is aligned with the perfect one on the levels of the half of the atoms that lie furthest from the defect. The atoms described are any hydroxyl's O, the nearest metal to any H on metal and, where electrons are trapped, the nearby metal or pair of metals whose spheres gain most s electrons in r²SCAN. Beside an H, those must also match the metals that hold the electrons in our DFT code. If that leaves no O or no metal, the most changed one is added, which is that within 4 Å whose 1s level the defect moves most, up or down. In, Ga and Zn count as bonded to O within 2.65, 2.35 and 2.5 Å, and to H within 2.45, 2.2 and 2.25, and H to O within 1.3. An initial-state shift can have the wrong sign beside a defect: in our first 450 or so defects, r²SCAN's hole added 0.4 to 1.0 eV at a hydroxyl, and took 0.3 to 1.0 eV from a metal with trapped electrons, 0.2 ± 0.1 from a hydride's metal and 0.1 ± 0.2 from an O beside a vacancy. Beside a charged defect that was alone, with no free carriers, the shifts would be roughly 0.2 eV higher for each positive charge and lower for each negative one, which can be 100% of them, and that isn't added. The few drawn atoms leave the zero of the shifts with a hole unsure by about 0.04 eV, or 8% of a shift of 0.5 eV. In five defects' cells, a cutoff of 600 eV or four k-points moved r²SCAN's shifts by at most 0.01 eV, or 2% of their mean size. Between gases, such shifts were within about 5% of those of PySCF with all electrons, though each metal had only two or three gases. No larger cell was tried, and no second code has repeated a film. Against hydroxyls' measured O 1s shifts in eight crystalline hydroxides and oxyhydroxides, r²SCAN's were 14% (0.16 eV) off on average, mostly too small, which passes our bar of 25%. LAK's and HSE06's were 12% off. In amorphous InGaZnO₄, ZnGa₂O₄ and ZnAl₂O₄, seven separations of O 1s from a metal's line, less the same in that metal's own oxide, were 92% (0.23 eV) off in r²SCAN, which misses that bar, though the sources themselves scatter by 0.1 to 0.3 eV. The shifts of metal–metal bonds in GaSe and InSe had the right sign and were 33% too small, but are too few for a test. No shift at a vacancy or a hydride was checked."], "members": [{"note": "Its form leaves a lasting rearrangement of the film. Its form lies over another that a wider search found at its site."}, {"member": "cell 1, site 77, Zn 69 (3 O and 1 H)", "r²SCAN": 0.21, "LAK": 0.2, "HSE06": 0.18}, {"member": "cell 1, site 98, Zn 59 (3 O and 1 H)", "r²SCAN": 0.24, "LAK": 0.22, "HSE06": 0.22}, {"member": "cell 2, site 134, Zn 54 (4 O and 1 H)", "note": "Its form relaxes to another structure in HSE06.", "r²SCAN": 0.24, "LAK": 0.24, "HSE06": 0.22}, {"member": "cell 2, site 136, Zn 71 (2 O and 1 H)", "note": "Its form leaves a lasting rearrangement of the film.", "r²SCAN": 1.09, "LAK": 1.07, "HSE06": 1.13}, {"member": "cell 3, site 151, Zn 48 (3 O and 1 H)", "r²SCAN": 1.11, "LAK": 1.12, "HSE06": 1.17}, {"member": "cell 3, site 99, Zn 53 (3 O and 1 H)", "r²SCAN": 0.22, "LAK": 0.23, "HSE06": 0.23}, {"member": "cell 4, site 130, Zn 70 (4 O and 1 H)", "r²SCAN": -0.07, "LAK": -0.09, "HSE06": -0.09}, {"member": "cell 4, site 92, Zn 64 (3 O and 1 H)"}, {"member": "cell 5, site 102, Zn 52 (3 O and 1 H)", "LAK": 0.32}, {"member": "cell 5, site 89, Zn 56 (4 O and 1 H)", "note": "Its form leaves a lasting rearrangement of the film.", "LAK": 0.61}, {"member": "cell 6, site 119, Zn 52 (3 O and 1 H)", "LAK": 0.58, "HSE06": 0.62}, {"member": "cell 6, site 131, Zn 59 (3 O and 1 H)", "r²SCAN": 0.1, "LAK": 0.07, "HSE06": 0.09}, {"member": "cell 6, site 132, Zn 71 (3 O and 1 H)", "r²SCAN": 0.41, "LAK": 0.41, "HSE06": 0.42}, {"member": "cell 6, site 166, Zn 48 (3 O and 1 H)", "r²SCAN": 0.07, "LAK": 0.07, "HSE06": 0.09}, {"note": "Its form leaves a lasting rearrangement of the film.", "r²SCAN": -0.23, "LAK": -0.23, "HSE06": -0.24}, {"member": "cell 8, site 160, Zn 50 (3 O and 1 H)", "r²SCAN": 0.3, "LAK": 0.28, "HSE06": 0.32}]}, {"quantity": "the Zn 2p shift of a metal with a share of the trapped electrons at charge −1 (with two electrons trapped on metals), with the hole, in eV", "methods_and_checks": ["Plane-wave PAW DFT in VASP 6.6.1, with the potentials In_d, Ga_d_GW, Zn, O and H, at 450 eV, in a periodic amorphous cell of about 72 metal atoms, made self-consistent at the one k-point (¼, ¼, ¼). Each run begins with a rough one in PBEsol, which in a charged cell gives a BRMIX warning, as it starts from neutral atoms. Every run is a single point at a structure that r²SCAN relaxed in our DFT code, in a cell that a learned potential had quenched. A defect's structure is a minimum from a search about one site. It needn't be the lowest there, nor its charge the stable one. The cell has one defect for about 100 O, and a uniform background cancels any charge. Its O are matched to the perfect film's by the least movement, which also names any vacant site, and a distance from the defect is from the nearest of that site and its H. r²SCAN and LAK are meta-GGAs, and HSE06 is a screened hybrid. A shift is a core electron's binding energy, as XPS sees it, less its element's mean in the perfect cell. An initial-state shift has no hole, and is that of the depth of r²SCAN's 1s level, for the metals too. A shift with the hole comes from the cost in total energy of taking an electron from one atom's O 1s, In 3d, Ga 2p or Zn 2p shell and out of the cell, while the valence electrons relax, without spin, and the atoms and the other core electrons are held. That cost less the 1s level's depth is set against its mean over eight O, or two atoms of that metal, drawn at random from the perfect cell, and the difference is added to the initial-state shift. A defect's cell is aligned with the perfect one on the levels of the half of the atoms that lie furthest from the defect. The atoms described are any hydroxyl's O, the nearest metal to any H on metal and, where electrons are trapped, the nearby metal or pair of metals whose spheres gain most s electrons in r²SCAN. Beside an H, those must also match the metals that hold the electrons in our DFT code. If that leaves no O or no metal, the most changed one is added, which is that within 4 Å whose 1s level the defect moves most, up or down. In, Ga and Zn count as bonded to O within 2.65, 2.35 and 2.5 Å, and to H within 2.45, 2.2 and 2.25, and H to O within 1.3. An initial-state shift can have the wrong sign beside a defect: in our first 450 or so defects, r²SCAN's hole added 0.4 to 1.0 eV at a hydroxyl, and took 0.3 to 1.0 eV from a metal with trapped electrons, 0.2 ± 0.1 from a hydride's metal and 0.1 ± 0.2 from an O beside a vacancy. Beside a charged defect that was alone, with no free carriers, the shifts would be roughly 0.2 eV higher for each positive charge and lower for each negative one, which can be 100% of them, and that isn't added. The few drawn atoms leave the zero of the shifts with a hole unsure by about 0.04 eV, or 8% of a shift of 0.5 eV. In five defects' cells, a cutoff of 600 eV or four k-points moved r²SCAN's shifts by at most 0.01 eV, or 2% of their mean size. Between gases, such shifts were within about 5% of those of PySCF with all electrons, though each metal had only two or three gases. No larger cell was tried, and no second code has repeated a film. Against hydroxyls' measured O 1s shifts in eight crystalline hydroxides and oxyhydroxides, r²SCAN's were 14% (0.16 eV) off on average, mostly too small, which passes our bar of 25%. LAK's and HSE06's were 12% off. In amorphous InGaZnO₄, ZnGa₂O₄ and ZnAl₂O₄, seven separations of O 1s from a metal's line, less the same in that metal's own oxide, were 92% (0.23 eV) off in r²SCAN, which misses that bar, though the sources themselves scatter by 0.1 to 0.3 eV. The shifts of metal–metal bonds in GaSe and InSe had the right sign and were 33% too small, but are too few for a test. No shift at a vacancy or a hydride was checked."], "members": [{"note": "Its form leaves a lasting rearrangement of the film. Its form lies over another that a wider search found at its site. Its form is of a sort that in HSE06 is almost never as stable as charge +1, except in Ga-rich films with no In.", "r²SCAN": 0.45, "LAK": 0.4}, {"note": "Its form is shallow in r²SCAN, and may ionise in a larger cell. Its form is of a sort that in HSE06 is almost never as stable as charge +1, except in Ga-rich films with no In.", "r²SCAN": 0.09, "LAK": 0.08, "HSE06": 0.02}, {"member": "cell 1, site 77, from a later search, Zn 68 (2 O and 1 H)", "note": "Its form is shallow in r²SCAN, and may ionise in a larger cell. Its form is of a sort that in HSE06 is almost never as stable as charge +1, except in Ga-rich films with no In.", "r²SCAN": 0.05, "LAK": -0.05, "HSE06": -0.05}, {"member": "cell 1, site 81, Zn 61 (3 O)", "note": "Its form lies over another that a wider search found at its site. Its form is of a sort that in HSE06 is almost never as stable as charge +1, except in Ga-rich films with no In.", "LAK": -0.2, "HSE06": -0.24}, {"member": "cell 1, site 97, Zn 66 (2 O and 1 H)", "note": "Its form is shallow in r²SCAN, and may ionise in a larger cell. Its form leaves a lasting rearrangement of the film. Its form lies over another that a wider search found at its site. Its form is of a sort that in HSE06 is almost never as stable as charge +1, except in Ga-rich films with no In.", "LAK": 0.5, "HSE06": 0.47}, {"member": "cell 2, site 100, Zn 69 (3 O)", "note": "Its form is shallow in r²SCAN, and may ionise in a larger cell. Its form is of a sort that in HSE06 is almost never as stable as charge +1, except in Ga-rich films with no In.", "r²SCAN": -0.28}, {"member": "cell 2, site 136, from a later search, Zn 71 (2 O and 1 H)", "note": "Its form is of a sort that in HSE06 is almost never as stable as charge +1, except in Ga-rich films with no In.", "r²SCAN": -0.07}, {"member": "cell 2, site 148, Zn 64 (4 O)", "note": "Its form is shallow in r²SCAN, and may ionise in a larger cell. Its form is of a sort that in HSE06 is almost never as stable as charge +1, except in Ga-rich films with no In.", "r²SCAN": -0.41, "LAK": -0.46, "HSE06": -0.49}, {"member": "cell 2, site 83, Zn 50 (3 O)", "note": "Its form is shallow in r²SCAN, and may ionise in a larger cell. Its form lies over another that a wider search found at its site. Its form is of a sort that in HSE06 is almost never as stable as charge +1, except in Ga-rich films with no In.", "r²SCAN": -0.49, "HSE06": -0.54}, {"member": "cell 3, site 110, Zn 62 (3 O)", "note": "Its form is shallow in r²SCAN, and may ionise in a larger cell. Its form leaves a lasting rearrangement of the film. Its form lies over another that a wider search found at its site. Its form is of a sort that in HSE06 is almost never as stable as charge +1, except in Ga-rich films with no In.", "r²SCAN": -0.49, "LAK": -0.58, "HSE06": -0.54}, {"member": "cell 3, site 151, Zn 48 (3 O)", "note": "Its form is of a sort that in HSE06 is almost never as stable as charge +1, except in Ga-rich films with no In.", "LAK": 0.32, "HSE06": 0.3}, {"member": "cell 3, site 99, from a later search, Zn 53 (3 O)", "note": "Its form lies over another that a wider search found at its site. Its form is of a sort that in HSE06 is almost never as stable as charge +1, except in Ga-rich films with no In.", "r²SCAN": -0.41, "LAK": -0.43, "HSE06": -0.48}, {"member": "cell 3, site 99, from a later search, Zn 65 (2 O)", "note": "Its form lies over another that a wider search found at its site. Its form is of a sort that in HSE06 is almost never as stable as charge +1, except in Ga-rich films with no In.", "r²SCAN": 0.46, "LAK": 0.5, "HSE06": 0.4}, {"member": "cell 4, site 102, Zn 59 (2 O)", "note": "Its form lies over another that a wider search found at its site. Its form is of a sort that in HSE06 is almost never as stable as charge +1, except in Ga-rich films with no In.", "r²SCAN": 0.26, "LAK": 0.22, "HSE06": 0.21}, {"member": "cell 4, site 130, from a later search, Zn 70 (4 O)", "note": "Its form is shallow in r²SCAN, and may ionise in a larger cell. Its form lies over another that a wider search found at its site. Its form is of a sort that in HSE06 is almost never as stable as charge +1, except in Ga-rich films with no In.", "r²SCAN": -0.45, "LAK": -0.49}, {"member": "cell 4, site 162, from a later search, Zn 56 (4 O)", "note": "Its form is shallow in r²SCAN, and may ionise in a larger cell. Its form lies over another that a wider search found at its site. Its form is of a sort that in HSE06 is almost never as stable as charge +1, except in Ga-rich films with no In.", "r²SCAN": -0.28, "LAK": -0.3}, {"member": "cell 5, site 102, from a later search, Zn 52 (3 O)", "note": "Its form is shallow in r²SCAN, and may ionise in a larger cell. Its form lies over another that a wider search found at its site. Its form is of a sort that in HSE06 is almost never as stable as charge +1, except in Ga-rich films with no In.", "r²SCAN": -0.27}, {"member": "cell 5, site 152, Zn 63 (4 O)", "note": "Its form is shallow in r²SCAN, and may ionise in a larger cell. Its form is of a sort that in HSE06 is almost never as stable as charge +1, except in Ga-rich films with no In.", "r²SCAN": -0.27}, {"member": "cell 5, site 89, Zn 61 (3 O)", "note": "Its form leaves a lasting rearrangement of the film. Its form is of a sort that in HSE06 is almost never as stable as charge +1, except in Ga-rich films with no In.", "r²SCAN": -0.54, "LAK": -0.65, "HSE06": -0.58}, {"member": "cell 5, site 92, Zn 62 (3 O)", "note": "Its form lies over another that a wider search found at its site. Its form is of a sort that in HSE06 is almost never as stable as charge +1, except in Ga-rich films with no In.", "r²SCAN": -0.41, "LAK": -0.51, "HSE06": -0.47}, {"member": "cell 5, site 96, Zn 67 (3 O)", "note": "Its form lies over another that a wider search found at its site. Its form is of a sort that in HSE06 is almost never as stable as charge +1, except in Ga-rich films with no In.", "r²SCAN": -0.02, "LAK": -0.08, "HSE06": -0.06}, {"member": "cell 6, site 119, Zn 52 (3 O)", "note": "Its form is shallow in r²SCAN, and may ionise in a larger cell. Its form is of a sort that in HSE06 is almost never as stable as charge +1, except in Ga-rich films with no In.", "r²SCAN": -0.16, "LAK": -0.2, "HSE06": -0.21}, {"note": "Its form leaves a lasting rearrangement of the film. Its form lies over another that a wider search found at its site. Its form is of a sort that in HSE06 is almost never as stable as charge +1, except in Ga-rich films with no In.", "r²SCAN": 0.02, "LAK": 0.0, "HSE06": -0.01}, {"member": "cell 8, site 121, Zn 70 (2 O and 1 H)", "note": "Its form is shallow in r²SCAN, and may ionise in a larger cell. Its form is of a sort that in HSE06 is almost never as stable as charge +1, except in Ga-rich films with no In."}, {"member": "cell 8, site 155, Zn 65 (4 O)", "note": "Its form leaves a lasting rearrangement of the film. Its form lies over another that a wider search found at its site. Its form is of a sort that in HSE06 is almost never as stable as charge +1, except in Ga-rich films with no In.", "r²SCAN": -0.03, "LAK": -0.05, "HSE06": -0.07}, {"member": "cell 8, site 155, Zn 67 (3 O)", "note": "Its form leaves a lasting rearrangement of the film. Its form lies over another that a wider search found at its site. Its form is of a sort that in HSE06 is almost never as stable as charge +1, except in Ga-rich films with no In.", "r²SCAN": 0.27, "LAK": 0.27, "HSE06": 0.26}, {"member": "cell 8, site 160, Zn 61 (3 O)", "note": "Its form lies over another that a wider search found at its site. Its form is of a sort that in HSE06 is almost never as stable as charge +1, except in Ga-rich films with no In.", "r²SCAN": 0.23, "LAK": 0.19, "HSE06": 0.19}]}, {"quantity": "the Zn 2p shift of the nearest metal to an H on metal at charge −1 (with two electrons trapped on metals), with the hole, in eV", "methods_and_checks": ["Plane-wave PAW DFT in VASP 6.6.1, with the potentials In_d, Ga_d_GW, Zn, O and H, at 450 eV, in a periodic amorphous cell of about 72 metal atoms, made self-consistent at the one k-point (¼, ¼, ¼). Each run begins with a rough one in PBEsol, which in a charged cell gives a BRMIX warning, as it starts from neutral atoms. Every run is a single point at a structure that r²SCAN relaxed in our DFT code, in a cell that a learned potential had quenched. A defect's structure is a minimum from a search about one site. It needn't be the lowest there, nor its charge the stable one. The cell has one defect for about 100 O, and a uniform background cancels any charge. Its O are matched to the perfect film's by the least movement, which also names any vacant site, and a distance from the defect is from the nearest of that site and its H. r²SCAN and LAK are meta-GGAs, and HSE06 is a screened hybrid. A shift is a core electron's binding energy, as XPS sees it, less its element's mean in the perfect cell. An initial-state shift has no hole, and is that of the depth of r²SCAN's 1s level, for the metals too. A shift with the hole comes from the cost in total energy of taking an electron from one atom's O 1s, In 3d, Ga 2p or Zn 2p shell and out of the cell, while the valence electrons relax, without spin, and the atoms and the other core electrons are held. That cost less the 1s level's depth is set against its mean over eight O, or two atoms of that metal, drawn at random from the perfect cell, and the difference is added to the initial-state shift. A defect's cell is aligned with the perfect one on the levels of the half of the atoms that lie furthest from the defect. The atoms described are any hydroxyl's O, the nearest metal to any H on metal and, where electrons are trapped, the nearby metal or pair of metals whose spheres gain most s electrons in r²SCAN. Beside an H, those must also match the metals that hold the electrons in our DFT code. If that leaves no O or no metal, the most changed one is added, which is that within 4 Å whose 1s level the defect moves most, up or down. In, Ga and Zn count as bonded to O within 2.65, 2.35 and 2.5 Å, and to H within 2.45, 2.2 and 2.25, and H to O within 1.3. An initial-state shift can have the wrong sign beside a defect: in our first 450 or so defects, r²SCAN's hole added 0.4 to 1.0 eV at a hydroxyl, and took 0.3 to 1.0 eV from a metal with trapped electrons, 0.2 ± 0.1 from a hydride's metal and 0.1 ± 0.2 from an O beside a vacancy. Beside a charged defect that was alone, with no free carriers, the shifts would be roughly 0.2 eV higher for each positive charge and lower for each negative one, which can be 100% of them, and that isn't added. The few drawn atoms leave the zero of the shifts with a hole unsure by about 0.04 eV, or 8% of a shift of 0.5 eV. In five defects' cells, a cutoff of 600 eV or four k-points moved r²SCAN's shifts by at most 0.01 eV, or 2% of their mean size. Between gases, such shifts were within about 5% of those of PySCF with all electrons, though each metal had only two or three gases. No larger cell was tried, and no second code has repeated a film. Against hydroxyls' measured O 1s shifts in eight crystalline hydroxides and oxyhydroxides, r²SCAN's were 14% (0.16 eV) off on average, mostly too small, which passes our bar of 25%. LAK's and HSE06's were 12% off. In amorphous InGaZnO₄, ZnGa₂O₄ and ZnAl₂O₄, seven separations of O 1s from a metal's line, less the same in that metal's own oxide, were 92% (0.23 eV) off in r²SCAN, which misses that bar, though the sources themselves scatter by 0.1 to 0.3 eV. The shifts of metal–metal bonds in GaSe and InSe had the right sign and were 33% too small, but are too few for a test. No shift at a vacancy or a hydride was checked."], "members": [{"note": "Its form is shallow in r²SCAN, and may ionise in a larger cell. Its form is of a sort that in HSE06 is almost never as stable as charge +1, except in Ga-rich films with no In.", "r²SCAN": -0.02, "LAK": -0.1, "HSE06": -0.08}, {"member": "cell 1, site 98, Zn 59 (3 O and 1 H)", "note": "Its form is shallow in r²SCAN, and may ionise in a larger cell. Its form lies over another that a wider search found at its site. Its form is of a sort that in HSE06 is almost never as stable as charge +1, except in Ga-rich films with no In."}, {"member": "cell 2, site 134, Zn 54 (3 O and 1 H)", "note": "Its form is shallow in r²SCAN, and may ionise in a larger cell. Its form leaves a lasting rearrangement of the film. Its form lies over another that a wider search found at its site. Its form is of a sort that in HSE06 is almost never as stable as charge +1, except in Ga-rich films with no In.", "r²SCAN": 0.25, "LAK": 0.24, "HSE06": 0.22}, {"member": "cell 2, site 136, Zn 71 (3 O and 1 H)", "note": "Its form leaves a lasting rearrangement of the film. Its form lies over another that a wider search found at its site. Its form is of a sort that in HSE06 is almost never as stable as charge +1, except in Ga-rich films with no In.", "r²SCAN": 0.49, "LAK": 0.46, "HSE06": 0.52}, {"member": "cell 2, site 136, from a later search, Zn 51 (4 O and 1 H)", "note": "Its form is of a sort that in HSE06 is almost never as stable as charge +1, except in Ga-rich films with no In.", "r²SCAN": -0.42, "LAK": -0.47, "HSE06": -0.46}, {"member": "cell 2, site 164, Zn 66 (3 O and 1 H)", "note": "Its form lies over another that a wider search found at its site. Its form is of a sort that in HSE06 is almost never as stable as charge +1, except in Ga-rich films with no In.", "r²SCAN": 0.04, "LAK": 0.03, "HSE06": 0.01}, {"member": "cell 3, site 119, Zn 71 (4 O and 1 H)", "note": "Its form is of a sort that in HSE06 is almost never as stable as charge +1, except in Ga-rich films with no In.", "r²SCAN": 0.02, "LAK": 0.05, "HSE06": -0.01}, {"member": "cell 3, site 72, Zn 63 (3 O and 1 H)", "note": "Its form is of a sort that in HSE06 is almost never as stable as charge +1, except in Ga-rich films with no In.", "HSE06": 0.09}, {"member": "cell 3, site 99, Zn 53 (3 O and 1 H)", "note": "Its form lies over another that a wider search found at its site. Its form is of a sort that in HSE06 is almost never as stable as charge +1, except in Ga-rich films with no In.", "r²SCAN": 0.2, "LAK": 0.21, "HSE06": 0.22}, {"member": "cell 3, site 99, from a later search, Zn 54 (4 O and 1 H)", "note": "Its form lies over another that a wider search found at its site. Its form is of a sort that in HSE06 is almost never as stable as charge +1, except in Ga-rich films with no In."}, {"member": "cell 4, site 102, Zn 52 (3 O and 1 H)", "note": "Its form lies over another that a wider search found at its site. Its form is of a sort that in HSE06 is almost never as stable as charge +1, except in Ga-rich films with no In.", "r²SCAN": 0.01, "LAK": -0.03, "HSE06": -0.02}, {"member": "cell 4, site 130, Zn 70 (4 O and 1 H)", "note": "Its form is shallow in r²SCAN, and may ionise in a larger cell. Its form lies over another that a wider search found at its site. Its form is of a sort that in HSE06 is almost never as stable as charge +1, except in Ga-rich films with no In."}, {"member": "cell 4, site 92, from a later search, Zn 64 (3 O and 1 H)", "note": "Its form is shallow in r²SCAN, and may ionise in a larger cell. Its form is of a sort that in HSE06 is almost never as stable as charge +1, except in Ga-rich films with no In.", "LAK": -0.27, "HSE06": -0.23}, {"member": "cell 5, site 102, Zn 52 (3 O and 1 H)", "note": "Its form lies over another that a wider search found at its site. Its form is of a sort that in HSE06 is almost never as stable as charge +1, except in Ga-rich films with no In.", "LAK": -0.16}, {"member": "cell 5, site 102, from a later search, Zn 68 (4 O and 1 H)", "note": "Its form is shallow in r²SCAN, and may ionise in a larger cell. Its form lies over another that a wider search found at its site. Its form is of a sort that in HSE06 is almost never as stable as charge +1, except in Ga-rich films with no In.", "r²SCAN": -0.51, "HSE06": -0.55}, {"member": "cell 5, site 89, Zn 56 (4 O and 1 H)", "note": "Its form leaves a lasting rearrangement of the film. Its form is of a sort that in HSE06 is almost never as stable as charge +1, except in Ga-rich films with no In."}, {"member": "cell 5, site 92, from a later search, Zn 65 (3 O and 1 H)", "note": "Its form is shallow in r²SCAN, and may ionise in a larger cell. Its form lies over another that a wider search found at its site. Its form is of a sort that in HSE06 is almost never as stable as charge +1, except in Ga-rich films with no In.", "r²SCAN": -0.1, "LAK": -0.18}, {"member": "cell 6, site 132, Zn 71 (3 O and 1 H)", "note": "Its form is shallow in r²SCAN, and may ionise in a larger cell. Its form lies over another that a wider search found at its site. Its form is of a sort that in HSE06 is almost never as stable as charge +1, except in Ga-rich films with no In.", "r²SCAN": 0.16}, {"member": "cell 6, site 132, from a later search, Zn 63 (3 O and 1 H)", "note": "Its form is of a sort that in HSE06 is almost never as stable as charge +1, except in Ga-rich films with no In.", "r²SCAN": 0.01, "LAK": -0.03, "HSE06": -0.01}, {"note": "Its form is of a sort that in HSE06 is almost never as stable as charge +1, except in Ga-rich films with no In.", "r²SCAN": 0.26, "LAK": 0.24, "HSE06": 0.26}, {"note": "Its form is shallow in r²SCAN, and may ionise in a larger cell. Its form leaves a lasting rearrangement of the film. Its form is of a sort that in HSE06 is almost never as stable as charge +1, except in Ga-rich films with no In."}, {"note": "Its form is of a sort that in HSE06 is almost never as stable as charge +1, except in Ga-rich films with no In.", "r²SCAN": 0.1, "LAK": 0.08, "HSE06": 0.07}, {"member": "cell 8, site 155, from a later search, Zn 65 (4 O and 1 H)", "note": "Its form is shallow in r²SCAN, and may ionise in a larger cell. Its form lies over another that a wider search found at its site. Its form is of a sort that in HSE06 is almost never as stable as charge +1, except in Ga-rich films with no In.", "r²SCAN": -0.09}, {"member": "cell 8, site 160, Zn 50 (3 O and 1 H)", "note": "Its form lies over another that a wider search found at its site. Its form is of a sort that in HSE06 is almost never as stable as charge +1, except in Ga-rich films with no In.", "r²SCAN": -0.01, "LAK": -0.05, "HSE06": 0.0}]}, {"quantity": "the In 3d shift of the nearest metal to an H on metal at charge −1 (with two electrons trapped on metals), with the hole, in eV", "methods_and_checks": ["Plane-wave PAW DFT in VASP 6.6.1, with the potentials In_d, Ga_d_GW, Zn, O and H, at 450 eV, in a periodic amorphous cell of about 72 metal atoms, made self-consistent at the one k-point (¼, ¼, ¼). Each run begins with a rough one in PBEsol, which in a charged cell gives a BRMIX warning, as it starts from neutral atoms. Every run is a single point at a structure that r²SCAN relaxed in our DFT code, in a cell that a learned potential had quenched. A defect's structure is a minimum from a search about one site. It needn't be the lowest there, nor its charge the stable one. The cell has one defect for about 100 O, and a uniform background cancels any charge. Its O are matched to the perfect film's by the least movement, which also names any vacant site, and a distance from the defect is from the nearest of that site and its H. r²SCAN and LAK are meta-GGAs, and HSE06 is a screened hybrid. A shift is a core electron's binding energy, as XPS sees it, less its element's mean in the perfect cell. An initial-state shift has no hole, and is that of the depth of r²SCAN's 1s level, for the metals too. A shift with the hole comes from the cost in total energy of taking an electron from one atom's O 1s, In 3d, Ga 2p or Zn 2p shell and out of the cell, while the valence electrons relax, without spin, and the atoms and the other core electrons are held. That cost less the 1s level's depth is set against its mean over eight O, or two atoms of that metal, drawn at random from the perfect cell, and the difference is added to the initial-state shift. A defect's cell is aligned with the perfect one on the levels of the half of the atoms that lie furthest from the defect. The atoms described are any hydroxyl's O, the nearest metal to any H on metal and, where electrons are trapped, the nearby metal or pair of metals whose spheres gain most s electrons in r²SCAN. Beside an H, those must also match the metals that hold the electrons in our DFT code. If that leaves no O or no metal, the most changed one is added, which is that within 4 Å whose 1s level the defect moves most, up or down. In, Ga and Zn count as bonded to O within 2.65, 2.35 and 2.5 Å, and to H within 2.45, 2.2 and 2.25, and H to O within 1.3. An initial-state shift can have the wrong sign beside a defect: in our first 450 or so defects, r²SCAN's hole added 0.4 to 1.0 eV at a hydroxyl, and took 0.3 to 1.0 eV from a metal with trapped electrons, 0.2 ± 0.1 from a hydride's metal and 0.1 ± 0.2 from an O beside a vacancy. Beside a charged defect that was alone, with no free carriers, the shifts would be roughly 0.2 eV higher for each positive charge and lower for each negative one, which can be 100% of them, and that isn't added. The few drawn atoms leave the zero of the shifts with a hole unsure by about 0.04 eV, or 8% of a shift of 0.5 eV. In five defects' cells, a cutoff of 600 eV or four k-points moved r²SCAN's shifts by at most 0.01 eV, or 2% of their mean size. Between gases, such shifts were within about 5% of those of PySCF with all electrons, though each metal had only two or three gases. No larger cell was tried, and no second code has repeated a film. Against hydroxyls' measured O 1s shifts in eight crystalline hydroxides and oxyhydroxides, r²SCAN's were 14% (0.16 eV) off on average, mostly too small, which passes our bar of 25%. LAK's and HSE06's were 12% off. In amorphous InGaZnO₄, ZnGa₂O₄ and ZnAl₂O₄, seven separations of O 1s from a metal's line, less the same in that metal's own oxide, were 92% (0.23 eV) off in r²SCAN, which misses that bar, though the sources themselves scatter by 0.1 to 0.3 eV. The shifts of metal–metal bonds in GaSe and InSe had the right sign and were 33% too small, but are too few for a test. No shift at a vacancy or a hydride was checked."], "members": [{"member": "cell 1, site 77, In 7 (4 O and 1 H)", "note": "Its form is shallow in r²SCAN, and may ionise in a larger cell. Its form lies over another that a wider search found at its site. Its form is of a sort that in HSE06 is almost never as stable as charge +1, except in Ga-rich films with no In."}, {"member": "cell 1, site 81, from a later search, In 0 (5 O and 1 H)", "note": "Its form lies over another that a wider search found at its site. Its form is of a sort that in HSE06 is almost never as stable as charge +1, except in Ga-rich films with no In.", "r²SCAN": -0.23, "LAK": -0.22}, {"member": "cell 1, site 94, In 3 (5 O and 1 H)", "note": "Its form is shallow in r²SCAN, and may ionise in a larger cell. Its form lies over another that a wider search found at its site. Its form is of a sort that in HSE06 is almost never as stable as charge +1, except in Ga-rich films with no In.", "r²SCAN": -0.07, "LAK": -0.08, "HSE06": -0.09}, {"member": "cell 1, site 94, from a later search, In 3 (4 O and 1 H)", "note": "Its form is shallow in r²SCAN, and may ionise in a larger cell. Its form lies over another that a wider search found at its site. Its form is of a sort that in HSE06 is almost never as stable as charge +1, except in Ga-rich films with no In.", "r²SCAN": -0.6, "LAK": -0.66, "HSE06": -0.67}, {"member": "cell 2, site 100, In 1 (5 O and 1 H)", "note": "Its form is shallow in r²SCAN, and may ionise in a larger cell. Its form is of a sort that in HSE06 is almost never as stable as charge +1, except in Ga-rich films with no In.", "r²SCAN": -0.28, "LAK": -0.28, "HSE06": -0.32}, {"member": "cell 3, site 110, In 6 (4 O and 1 H)", "note": "Its form is shallow in r²SCAN, and may ionise in a larger cell. Its form leaves a lasting rearrangement of the film. Its form lies over another that a wider search found at its site. Its form is of a sort that in HSE06 is almost never as stable as charge +1, except in Ga-rich films with no In."}, {"member": "cell 3, site 151, In 1 (3 O and 1 H)", "note": "Its form is of a sort that in HSE06 is almost never as stable as charge +1, except in Ga-rich films with no In."}, {"member": "cell 4, site 92, In 23 (4 O and 1 H)", "note": "Its form lies over another that a wider search found at its site. Its form is of a sort that in HSE06 is almost never as stable as charge +1, except in Ga-rich films with no In.", "r²SCAN": -0.3, "HSE06": -0.32}, {"member": "cell 5, site 92, In 4 (5 O and 1 H)", "note": "Its form lies over another that a wider search found at its site. Its form is of a sort that in HSE06 is almost never as stable as charge +1, except in Ga-rich films with no In.", "LAK": -0.28}, {"member": "cell 6, site 119, In 3 (5 O and 1 H)", "note": "Its form is shallow in r²SCAN, and may ionise in a larger cell. Its form is of a sort that in HSE06 is almost never as stable as charge +1, except in Ga-rich films with no In.", "r²SCAN": -0.31, "LAK": -0.31}, {"member": "cell 6, site 73, In 12 (5 O and 1 H)", "note": "Its form lies over another that a wider search found at its site. Its form is of a sort that in HSE06 is almost never as stable as charge +1, except in Ga-rich films with no In.", "r²SCAN": -0.25, "LAK": -0.27, "HSE06": -0.27}, {"member": "cell 6, site 73, from a later search, In 0 (4 O and 1 H)", "note": "Its form is shallow in r²SCAN, and may ionise in a larger cell. Its form lies over another that a wider search found at its site. Its form is of a sort that in HSE06 is almost never as stable as charge +1, except in Ga-rich films with no In.", "r²SCAN": 0.23, "LAK": 0.23, "HSE06": 0.22}, {"member": "cell 7, site 105, In 20 (4 O and 1 H)", "note": "Its form lies over another that a wider search found at its site. Its form is of a sort that in HSE06 is almost never as stable as charge +1, except in Ga-rich films with no In.", "r²SCAN": 0.16, "LAK": 0.2}, {"note": "Its form is shallow in r²SCAN, and may ionise in a larger cell. Its form lies over another that a wider search found at its site. Its form is of a sort that in HSE06 is almost never as stable as charge +1, except in Ga-rich films with no In.", "r²SCAN": -0.44, "LAK": -0.46, "HSE06": -0.51}, {"note": "Its form is shallow in r²SCAN, and may ionise in a larger cell. Its form lies over another that a wider search found at its site. Its form is of a sort that in HSE06 is almost never as stable as charge +1, except in Ga-rich films with no In.", "r²SCAN": -0.44, "LAK": -0.44, "HSE06": -0.54}, {"member": "cell 8, site 155, In 23 (3 O and 1 H)", "note": "Its form leaves a lasting rearrangement of the film. Its form lies over another that a wider search found at its site. Its form is of a sort that in HSE06 is almost never as stable as charge +1, except in Ga-rich films with no In.", "LAK": -0.18}]}, {"quantity": "the In 3d shift of a metal with a share of the trapped electrons at charge −1 (with two electrons trapped on metals), with the hole, in eV", "methods_and_checks": ["Plane-wave PAW DFT in VASP 6.6.1, with the potentials In_d, Ga_d_GW, Zn, O and H, at 450 eV, in a periodic amorphous cell of about 72 metal atoms, made self-consistent at the one k-point (¼, ¼, ¼). Each run begins with a rough one in PBEsol, which in a charged cell gives a BRMIX warning, as it starts from neutral atoms. Every run is a single point at a structure that r²SCAN relaxed in our DFT code, in a cell that a learned potential had quenched. A defect's structure is a minimum from a search about one site. It needn't be the lowest there, nor its charge the stable one. The cell has one defect for about 100 O, and a uniform background cancels any charge. Its O are matched to the perfect film's by the least movement, which also names any vacant site, and a distance from the defect is from the nearest of that site and its H. r²SCAN and LAK are meta-GGAs, and HSE06 is a screened hybrid. A shift is a core electron's binding energy, as XPS sees it, less its element's mean in the perfect cell. An initial-state shift has no hole, and is that of the depth of r²SCAN's 1s level, for the metals too. A shift with the hole comes from the cost in total energy of taking an electron from one atom's O 1s, In 3d, Ga 2p or Zn 2p shell and out of the cell, while the valence electrons relax, without spin, and the atoms and the other core electrons are held. That cost less the 1s level's depth is set against its mean over eight O, or two atoms of that metal, drawn at random from the perfect cell, and the difference is added to the initial-state shift. A defect's cell is aligned with the perfect one on the levels of the half of the atoms that lie furthest from the defect. The atoms described are any hydroxyl's O, the nearest metal to any H on metal and, where electrons are trapped, the nearby metal or pair of metals whose spheres gain most s electrons in r²SCAN. Beside an H, those must also match the metals that hold the electrons in our DFT code. If that leaves no O or no metal, the most changed one is added, which is that within 4 Å whose 1s level the defect moves most, up or down. In, Ga and Zn count as bonded to O within 2.65, 2.35 and 2.5 Å, and to H within 2.45, 2.2 and 2.25, and H to O within 1.3. An initial-state shift can have the wrong sign beside a defect: in our first 450 or so defects, r²SCAN's hole added 0.4 to 1.0 eV at a hydroxyl, and took 0.3 to 1.0 eV from a metal with trapped electrons, 0.2 ± 0.1 from a hydride's metal and 0.1 ± 0.2 from an O beside a vacancy. Beside a charged defect that was alone, with no free carriers, the shifts would be roughly 0.2 eV higher for each positive charge and lower for each negative one, which can be 100% of them, and that isn't added. The few drawn atoms leave the zero of the shifts with a hole unsure by about 0.04 eV, or 8% of a shift of 0.5 eV. In five defects' cells, a cutoff of 600 eV or four k-points moved r²SCAN's shifts by at most 0.01 eV, or 2% of their mean size. Between gases, such shifts were within about 5% of those of PySCF with all electrons, though each metal had only two or three gases. No larger cell was tried, and no second code has repeated a film. Against hydroxyls' measured O 1s shifts in eight crystalline hydroxides and oxyhydroxides, r²SCAN's were 14% (0.16 eV) off on average, mostly too small, which passes our bar of 25%. LAK's and HSE06's were 12% off. In amorphous InGaZnO₄, ZnGa₂O₄ and ZnAl₂O₄, seven separations of O 1s from a metal's line, less the same in that metal's own oxide, were 92% (0.23 eV) off in r²SCAN, which misses that bar, though the sources themselves scatter by 0.1 to 0.3 eV. The shifts of metal–metal bonds in GaSe and InSe had the right sign and were 33% too small, but are too few for a test. No shift at a vacancy or a hydride was checked."], "members": [{"member": "cell 1, site 77, from a later search, In 7 (3 O)", "note": "Its form is shallow in r²SCAN, and may ionise in a larger cell. Its form is of a sort that in HSE06 is almost never as stable as charge +1, except in Ga-rich films with no In.", "r²SCAN": -0.68, "LAK": -0.7, "HSE06": -0.78}, {"member": "cell 1, site 94, In 12 (3 O)", "note": "Its form is shallow in r²SCAN, and may ionise in a larger cell. Its form lies over another that a wider search found at its site. Its form is of a sort that in HSE06 is almost never as stable as charge +1, except in Ga-rich films with no In.", "r²SCAN": -0.46, "LAK": -0.51, "HSE06": -0.51}, {"member": "cell 1, site 94, In 21 (5 O)", "note": "Its form is shallow in r²SCAN, and may ionise in a larger cell. Its form lies over another that a wider search found at its site. Its form is of a sort that in HSE06 is almost never as stable as charge +1, except in Ga-rich films with no In.", "r²SCAN": -0.08, "LAK": -0.1}, {"member": "cell 1, site 94, from a later search, In 13 (4 O and 1 H)", "note": "Its form is shallow in r²SCAN, and may ionise in a larger cell. Its form lies over another that a wider search found at its site. Its form is of a sort that in HSE06 is almost never as stable as charge +1, except in Ga-rich films with no In.", "r²SCAN": -0.67, "LAK": -0.75, "HSE06": -0.76}, {"member": "cell 1, site 94, from a later search, In 17 (4 O)", "note": "Its form is shallow in r²SCAN, and may ionise in a larger cell. Its form lies over another that a wider search found at its site. Its form is of a sort that in HSE06 is almost never as stable as charge +1, except in Ga-rich films with no In.", "r²SCAN": -0.55, "LAK": -0.54, "HSE06": -0.63}, {"member": "cell 1, site 97, from a still later search, In 21 (4 O)", "note": "Its form is shallow in r²SCAN, and may ionise in a larger cell. Its form leaves a lasting rearrangement of the film. Its form lies over another that a wider search found at its site. Its form is of a sort that in HSE06 is almost never as stable as charge +1, except in Ga-rich films with no In.", "r²SCAN": -0.45, "LAK": -0.47, "HSE06": -0.54}, {"member": "cell 1, site 98, from a later search, In 15 (3 O)", "note": "Its form is shallow in r²SCAN, and may ionise in a larger cell. Its form is of a sort that in HSE06 is almost never as stable as charge +1, except in Ga-rich films with no In.", "LAK": -0.8, "HSE06": -0.9}, {"member": "cell 2, site 100, In 7 (4 O)", "note": "Its form is shallow in r²SCAN, and may ionise in a larger cell. Its form is of a sort that in HSE06 is almost never as stable as charge +1, except in Ga-rich films with no In.", "r²SCAN": -0.32}, {"member": "cell 2, site 134, In 22 (3 O)", "note": "Its form is shallow in r²SCAN, and may ionise in a larger cell. Its form leaves a lasting rearrangement of the film. Its form lies over another that a wider search found at its site. Its form is of a sort that in HSE06 is almost never as stable as charge +1, except in Ga-rich films with no In.", "r²SCAN": -0.48, "LAK": -0.49}, {"member": "cell 2, site 136, In 7 (3 O)", "note": "Its form leaves a lasting rearrangement of the film. Its form lies over another that a wider search found at its site. Its form is of a sort that in HSE06 is almost never as stable as charge +1, except in Ga-rich films with no In.", "LAK": 0.44, "HSE06": 0.42}, {"member": "cell 2, site 148, In 5 (4 O)", "note": "Its form is shallow in r²SCAN, and may ionise in a larger cell. Its form is of a sort that in HSE06 is almost never as stable as charge +1, except in Ga-rich films with no In.", "HSE06": -0.67}, {"member": "cell 2, site 164, In 6 (4 O)", "note": "Its form lies over another that a wider search found at its site. Its form is of a sort that in HSE06 is almost never as stable as charge +1, except in Ga-rich films with no In.", "LAK": -0.07}, {"member": "cell 2, site 83, In 2 (4 O)", "note": "Its form is shallow in r²SCAN, and may ionise in a larger cell. Its form lies over another that a wider search found at its site. Its form is of a sort that in HSE06 is almost never as stable as charge +1, except in Ga-rich films with no In.", "r²SCAN": -0.4, "HSE06": -0.47}, {"member": "cell 3, site 110, In 4 (3 O and 1 H)", "note": "Its form is shallow in r²SCAN, and may ionise in a larger cell. Its form leaves a lasting rearrangement of the film. Its form lies over another that a wider search found at its site. Its form is of a sort that in HSE06 is almost never as stable as charge +1, except in Ga-rich films with no In.", "r²SCAN": -0.45, "LAK": -0.47, "HSE06": -0.5}, {"member": "cell 3, site 119, In 1 (3 O)", "note": "Its form is of a sort that in HSE06 is almost never as stable as charge +1, except in Ga-rich films with no In.", "r²SCAN": -0.51, "LAK": -0.51}, {"note": "Its form leaves a lasting rearrangement of the film. Its form lies over another that a wider search found at its site. Its form is of a sort that in HSE06 is almost never as stable as charge +1, except in Ga-rich films with no In.", "r²SCAN": -0.19, "LAK": -0.18, "HSE06": -0.22}, {"member": "cell 3, site 151, In 9 (4 O)", "note": "Its form is of a sort that in HSE06 is almost never as stable as charge +1, except in Ga-rich films with no In.", "r²SCAN": -0.47, "LAK": -0.46}, {"member": "cell 3, site 72, In 13 (5 O)", "note": "Its form is of a sort that in HSE06 is almost never as stable as charge +1, except in Ga-rich films with no In.", "r²SCAN": -0.58, "HSE06": -0.65}, {"member": "cell 3, site 72, In 15 (4 O)", "note": "Its form is of a sort that in HSE06 is almost never as stable as charge +1, except in Ga-rich films with no In.", "r²SCAN": -0.45, "LAK": -0.49, "HSE06": -0.5}, {"member": "cell 4, site 136, In 23 (4 O)", "note": "Its form lies over another that a wider search found at its site. Its form is of a sort that in HSE06 is almost never as stable as charge +1, except in Ga-rich films with no In.", "LAK": -0.03}, {"member": "cell 4, site 136, In 8 (4 O)", "note": "Its form lies over another that a wider search found at its site. Its form is of a sort that in HSE06 is almost never as stable as charge +1, except in Ga-rich films with no In.", "r²SCAN": -0.09, "LAK": -0.08}, {"member": "cell 4, site 162, In 5 (4 O)", "note": "Its form lies over another that a wider search found at its site. Its form is of a sort that in HSE06 is almost never as stable as charge +1, except in Ga-rich films with no In. Its form relaxes to another structure in HSE06.", "r²SCAN": -0.48, "LAK": -0.45}, {"member": "cell 4, site 73, In 13 (4 O)", "note": "Its form is shallow in r²SCAN, and may ionise in a larger cell. Its form lies over another that a wider search found at its site. Its form is of a sort that in HSE06 is almost never as stable as charge +1, except in Ga-rich films with no In.", "r²SCAN": -1.02, "LAK": -0.95, "HSE06": -1.22}, {"member": "cell 4, site 92, In 16 (2 O)", "note": "Its form lies over another that a wider search found at its site. Its form is of a sort that in HSE06 is almost never as stable as charge +1, except in Ga-rich films with no In.", "LAK": -0.1}, {"member": "cell 4, site 92, from a later search, In 23 (4 O)", "note": "Its form is shallow in r²SCAN, and may ionise in a larger cell. Its form is of a sort that in HSE06 is almost never as stable as charge +1, except in Ga-rich films with no In.", "r²SCAN": -0.85, "LAK": -0.81, "HSE06": -0.93}, {"member": "cell 5, site 102, In 2 (3 O)", "note": "Its form lies over another that a wider search found at its site. Its form is of a sort that in HSE06 is almost never as stable as charge +1, except in Ga-rich films with no In.", "r²SCAN": -0.23, "LAK": -0.24, "HSE06": -0.25}, {"member": "cell 5, site 102, from a later search, In 2 (4 O)", "note": "Its form is shallow in r²SCAN, and may ionise in a larger cell. Its form lies over another that a wider search found at its site. Its form is of a sort that in HSE06 is almost never as stable as charge +1, except in Ga-rich films with no In.", "r²SCAN": -1.19, "LAK": -1.22, "HSE06": -1.3}, {"member": "cell 5, site 152, In 6 (4 O and 1 H)", "note": "Its form is shallow in r²SCAN, and may ionise in a larger cell. Its form is of a sort that in HSE06 is almost never as stable as charge +1, except in Ga-rich films with no In.", "r²SCAN": -1.0, "LAK": -1.03, "HSE06": -1.14}, {"member": "cell 5, site 89, In 16 (3 O)", "note": "Its form leaves a lasting rearrangement of the film. Its form is of a sort that in HSE06 is almost never as stable as charge +1, except in Ga-rich films with no In.", "LAK": -0.32}, {"member": "cell 5, site 92, from a later search, In 12 (5 O)", "note": "Its form is shallow in r²SCAN, and may ionise in a larger cell. Its form lies over another that a wider search found at its site. Its form is of a sort that in HSE06 is almost never as stable as charge +1, except in Ga-rich films with no In.", "LAK": -0.32}, {"member": "cell 5, site 92, from a later search, In 4 (5 O)", "note": "Its form is shallow in r²SCAN, and may ionise in a larger cell. Its form lies over another that a wider search found at its site. Its form is of a sort that in HSE06 is almost never as stable as charge +1, except in Ga-rich films with no In.", "r²SCAN": -0.49, "LAK": -0.47}, {"member": "cell 6, site 119, In 14 (5 O)", "note": "Its form is shallow in r²SCAN, and may ionise in a larger cell. Its form is of a sort that in HSE06 is almost never as stable as charge +1, except in Ga-rich films with no In.", "r²SCAN": -0.76, "LAK": -0.78, "HSE06": -0.87}, {"member": "cell 6, site 131, In 9 (4 O)", "note": "Its form is shallow in r²SCAN, and may ionise in a larger cell. Its form lies over another that a wider search found at its site. Its form is of a sort that in HSE06 is almost never as stable as charge +1, except in Ga-rich films with no In.", "r²SCAN": -0.72, "LAK": -0.72, "HSE06": -0.83}, {"member": "cell 6, site 132, In 23 (4 O)", "note": "Its form is shallow in r²SCAN, and may ionise in a larger cell. Its form lies over another that a wider search found at its site. Its form is of a sort that in HSE06 is almost never as stable as charge +1, except in Ga-rich films with no In.", "LAK": -0.82, "HSE06": -0.9}, {"member": "cell 6, site 161, In 4 (3 O)", "note": "Its form lies over another that a wider search found at its site. Its form is of a sort that in HSE06 is almost never as stable as charge +1, except in Ga-rich films with no In."}, {"member": "cell 6, site 73, from a later search, In 12 (5 O)", "note": "Its form is shallow in r²SCAN, and may ionise in a larger cell. Its form lies over another that a wider search found at its site. Its form is of a sort that in HSE06 is almost never as stable as charge +1, except in Ga-rich films with no In.", "r²SCAN": -0.54, "HSE06": -0.6}, {"member": "cell 6, site 73, from a later search, In 9 (4 O and 1 H)", "note": "Its form is shallow in r²SCAN, and may ionise in a larger cell. Its form lies over another that a wider search found at its site. Its form is of a sort that in HSE06 is almost never as stable as charge +1, except in Ga-rich films with no In.", "r²SCAN": -0.19, "LAK": -0.21, "HSE06": -0.22}, {"member": "cell 7, site 105, In 5 (4 O and 1 H)", "note": "Its form lies over another that a wider search found at its site. Its form is of a sort that in HSE06 is almost never as stable as charge +1, except in Ga-rich films with no In.", "r²SCAN": -0.24, "LAK": -0.25}, {"member": "cell 7, site 105, In 7 (3 O)", "note": "Its form lies over another that a wider search found at its site. Its form is of a sort that in HSE06 is almost never as stable as charge +1, except in Ga-rich films with no In.", "r²SCAN": -0.52}, {"member": "cell 7, site 105, from a later search, In 20 (4 O)", "note": "Its form is shallow in r²SCAN, and may ionise in a larger cell. Its form is of a sort that in HSE06 is almost never as stable as charge +1, except in Ga-rich films with no In. Its form relaxes to another structure in HSE06.", "LAK": -0.3, "HSE06": -0.41}, {"member": "cell 7, site 105, from a later search, In 5 (4 O)", "note": "Its form is shallow in r²SCAN, and may ionise in a larger cell. Its form is of a sort that in HSE06 is almost never as stable as charge +1, except in Ga-rich films with no In. Its form relaxes to another structure in HSE06.", "r²SCAN": -0.41, "LAK": -0.42, "HSE06": -0.49}, {"note": "Its form is of a sort that in HSE06 is almost never as stable as charge +1, except in Ga-rich films with no In.", "r²SCAN": -0.06, "LAK": -0.04, "HSE06": -0.09}, {"member": "cell 7, site 126, In 17 (5 O)", "note": "Its form leaves a lasting rearrangement of the film. Its form lies over another that a wider search found at its site. Its form is of a sort that in HSE06 is almost never as stable as charge +1, except in Ga-rich films with no In.", "r²SCAN": -0.23, "LAK": -0.18, "HSE06": -0.32}, {"member": "cell 7, site 153, In 3 (3 O)", "note": "Its form is shallow in r²SCAN, and may ionise in a larger cell. Its form leaves a lasting rearrangement of the film. Its form is of a sort that in HSE06 is almost never as stable as charge +1, except in Ga-rich films with no In.", "r²SCAN": -0.25, "LAK": -0.2, "HSE06": -0.32}, {"note": "Its form is shallow in r²SCAN, and may ionise in a larger cell. Its form leaves a lasting rearrangement of the film. Its form is of a sort that in HSE06 is almost never as stable as charge +1, except in Ga-rich films with no In.", "HSE06": -0.9}, {"member": "cell 8, site 121, In 16 (4 O)", "note": "Its form is shallow in r²SCAN, and may ionise in a larger cell. Its form is of a sort that in HSE06 is almost never as stable as charge +1, except in Ga-rich films with no In.", "LAK": -0.82, "HSE06": -0.88}, {"member": "cell 8, site 126, In 13 (5 O)", "note": "Its form is shallow in r²SCAN, and may ionise in a larger cell. Its form is of a sort that in HSE06 is almost never as stable as charge +1, except in Ga-rich films with no In.", "r²SCAN": -0.43, "LAK": -0.48, "HSE06": -0.5}, {"member": "cell 8, site 126, In 22 (4 O)", "note": "Its form is shallow in r²SCAN, and may ionise in a larger cell. Its form is of a sort that in HSE06 is almost never as stable as charge +1, except in Ga-rich films with no In.", "r²SCAN": -0.85, "LAK": -0.88, "HSE06": -0.94}, {"member": "cell 8, site 155, from a later search, In 23 (3 O)", "note": "Its form is shallow in r²SCAN, and may ionise in a larger cell. Its form lies over another that a wider search found at its site. Its form is of a sort that in HSE06 is almost never as stable as charge +1, except in Ga-rich films with no In.", "r²SCAN": -1.17, "LAK": -1.22, "HSE06": -1.25}, {"member": "cell 8, site 160, In 9 (3 O)", "note": "Its form lies over another that a wider search found at its site. Its form is of a sort that in HSE06 is almost never as stable as charge +1, except in Ga-rich films with no In.", "LAK": -0.19}]}, {"quantity": "the Ga 2p shift of the nearest metal to an H on metal at charge +1, with the hole, in eV", "methods_and_checks": ["Plane-wave PAW DFT in VASP 6.6.1, with the potentials In_d, Ga_d_GW, Zn, O and H, at 450 eV, in a periodic amorphous cell of about 72 metal atoms, made self-consistent at the one k-point (¼, ¼, ¼). Each run begins with a rough one in PBEsol, which in a charged cell gives a BRMIX warning, as it starts from neutral atoms. Every run is a single point at a structure that r²SCAN relaxed in our DFT code, in a cell that a learned potential had quenched. A defect's structure is a minimum from a search about one site. It needn't be the lowest there, nor its charge the stable one. The cell has one defect for about 100 O, and a uniform background cancels any charge. Its O are matched to the perfect film's by the least movement, which also names any vacant site, and a distance from the defect is from the nearest of that site and its H. r²SCAN and LAK are meta-GGAs, and HSE06 is a screened hybrid. A shift is a core electron's binding energy, as XPS sees it, less its element's mean in the perfect cell. An initial-state shift has no hole, and is that of the depth of r²SCAN's 1s level, for the metals too. A shift with the hole comes from the cost in total energy of taking an electron from one atom's O 1s, In 3d, Ga 2p or Zn 2p shell and out of the cell, while the valence electrons relax, without spin, and the atoms and the other core electrons are held. That cost less the 1s level's depth is set against its mean over eight O, or two atoms of that metal, drawn at random from the perfect cell, and the difference is added to the initial-state shift. A defect's cell is aligned with the perfect one on the levels of the half of the atoms that lie furthest from the defect. The atoms described are any hydroxyl's O, the nearest metal to any H on metal and, where electrons are trapped, the nearby metal or pair of metals whose spheres gain most s electrons in r²SCAN. Beside an H, those must also match the metals that hold the electrons in our DFT code. If that leaves no O or no metal, the most changed one is added, which is that within 4 Å whose 1s level the defect moves most, up or down. In, Ga and Zn count as bonded to O within 2.65, 2.35 and 2.5 Å, and to H within 2.45, 2.2 and 2.25, and H to O within 1.3. An initial-state shift can have the wrong sign beside a defect: in our first 450 or so defects, r²SCAN's hole added 0.4 to 1.0 eV at a hydroxyl, and took 0.3 to 1.0 eV from a metal with trapped electrons, 0.2 ± 0.1 from a hydride's metal and 0.1 ± 0.2 from an O beside a vacancy. Beside a charged defect that was alone, with no free carriers, the shifts would be roughly 0.2 eV higher for each positive charge and lower for each negative one, which can be 100% of them, and that isn't added. The few drawn atoms leave the zero of the shifts with a hole unsure by about 0.04 eV, or 8% of a shift of 0.5 eV. In five defects' cells, a cutoff of 600 eV or four k-points moved r²SCAN's shifts by at most 0.01 eV, or 2% of their mean size. Between gases, such shifts were within about 5% of those of PySCF with all electrons, though each metal had only two or three gases. No larger cell was tried, and no second code has repeated a film. Against hydroxyls' measured O 1s shifts in eight crystalline hydroxides and oxyhydroxides, r²SCAN's were 14% (0.16 eV) off on average, mostly too small, which passes our bar of 25%. LAK's and HSE06's were 12% off. In amorphous InGaZnO₄, ZnGa₂O₄ and ZnAl₂O₄, seven separations of O 1s from a metal's line, less the same in that metal's own oxide, were 92% (0.23 eV) off in r²SCAN, which misses that bar, though the sources themselves scatter by 0.1 to 0.3 eV. The shifts of metal–metal bonds in GaSe and InSe had the right sign and were 33% too small, but are too few for a test. No shift at a vacancy or a hydride was checked."], "members": [{"member": "cell 1, site 81, Ga 43 (4 O and 1 H)", "note": "Its form leaves a lasting rearrangement of the film.", "r²SCAN": 0.04, "LAK": 0.06, "HSE06": 0.07}, {"member": "cell 1, site 97, Ga 32 (4 O and 1 H)", "r²SCAN": 0.19, "LAK": 0.21, "HSE06": 0.23}, {"member": "cell 2, site 148, Ga 24 (4 O and 1 H)", "note": "Its form lies over another that a wider search found at its site.", "r²SCAN": 0.44, "LAK": 0.5, "HSE06": 0.46}, {"member": "cell 2, site 164, Ga 29 (3 O and 1 H)"}, {"member": "cell 2, site 83, Ga 42 (3 O and 1 H)", "note": "Its form leaves a lasting rearrangement of the film.", "HSE06": -0.19}, {"member": "cell 3, site 119, Ga 26 (3 O and 1 H)", "r²SCAN": -0.09, "LAK": -0.1, "HSE06": -0.09}, {"r²SCAN": -0.32, "LAK": -0.31}, {"member": "cell 3, site 72, Ga 30 (3 O and 1 H)", "r²SCAN": 0.16, "HSE06": 0.18}, {"member": "cell 4, site 102, Ga 24 (3 O and 1 H)", "r²SCAN": 0.07, "LAK": 0.04, "HSE06": 0.08}, {"member": "cell 4, site 162, Ga 26 (3 O and 1 H)", "r²SCAN": 0.1, "LAK": 0.07, "HSE06": 0.1}, {"member": "cell 4, site 73, Ga 42 (4 O and 1 H)", "r²SCAN": 0.18, "LAK": 0.18, "HSE06": 0.18}, {"member": "cell 5, site 152, Ga 24 (4 O and 1 H)", "r²SCAN": 0.52}, {"member": "cell 5, site 159, Ga 46 (3 O and 1 H)", "r²SCAN": 0.42, "LAK": 0.41, "HSE06": 0.43}, {"member": "cell 5, site 96, Ga 27 (3 O and 1 H)", "r²SCAN": -0.16, "LAK": -0.21, "HSE06": -0.18}, {"member": "cell 6, site 161, Ga 42 (3 O and 1 H)", "r²SCAN": -0.04, "LAK": -0.08, "HSE06": -0.06}, {"member": "cell 6, site 73, Ga 32 (4 O and 1 H)", "r²SCAN": 0.51, "LAK": 0.51}, {"note": "Its form leaves a lasting rearrangement of the film."}, {"member": "cell 7, site 153, Ga 34 (3 O and 1 H)", "r²SCAN": 0.08, "LAK": 0.09, "HSE06": 0.06}, {"note": "Its form lies over another that a wider search found at its site."}, {"member": "cell 8, site 121, Ga 27 (3 O and 1 H)", "r²SCAN": 0.07, "LAK": 0.03, "HSE06": 0.06}, {"member": "cell 8, site 126, Ga 43 (3 O and 1 H)", "note": "Its form leaves a lasting rearrangement of the film. Its form lies over another that a wider search found at its site.", "r²SCAN": -0.1, "LAK": -0.16}]}, {"quantity": "the In 3d shift of the nearest metal to an H on metal at charge +1, with the hole, in eV", "methods_and_checks": ["Plane-wave PAW DFT in VASP 6.6.1, with the potentials In_d, Ga_d_GW, Zn, O and H, at 450 eV, in a periodic amorphous cell of about 72 metal atoms, made self-consistent at the one k-point (¼, ¼, ¼). Each run begins with a rough one in PBEsol, which in a charged cell gives a BRMIX warning, as it starts from neutral atoms. Every run is a single point at a structure that r²SCAN relaxed in our DFT code, in a cell that a learned potential had quenched. A defect's structure is a minimum from a search about one site. It needn't be the lowest there, nor its charge the stable one. The cell has one defect for about 100 O, and a uniform background cancels any charge. Its O are matched to the perfect film's by the least movement, which also names any vacant site, and a distance from the defect is from the nearest of that site and its H. r²SCAN and LAK are meta-GGAs, and HSE06 is a screened hybrid. A shift is a core electron's binding energy, as XPS sees it, less its element's mean in the perfect cell. An initial-state shift has no hole, and is that of the depth of r²SCAN's 1s level, for the metals too. A shift with the hole comes from the cost in total energy of taking an electron from one atom's O 1s, In 3d, Ga 2p or Zn 2p shell and out of the cell, while the valence electrons relax, without spin, and the atoms and the other core electrons are held. That cost less the 1s level's depth is set against its mean over eight O, or two atoms of that metal, drawn at random from the perfect cell, and the difference is added to the initial-state shift. A defect's cell is aligned with the perfect one on the levels of the half of the atoms that lie furthest from the defect. The atoms described are any hydroxyl's O, the nearest metal to any H on metal and, where electrons are trapped, the nearby metal or pair of metals whose spheres gain most s electrons in r²SCAN. Beside an H, those must also match the metals that hold the electrons in our DFT code. If that leaves no O or no metal, the most changed one is added, which is that within 4 Å whose 1s level the defect moves most, up or down. In, Ga and Zn count as bonded to O within 2.65, 2.35 and 2.5 Å, and to H within 2.45, 2.2 and 2.25, and H to O within 1.3. An initial-state shift can have the wrong sign beside a defect: in our first 450 or so defects, r²SCAN's hole added 0.4 to 1.0 eV at a hydroxyl, and took 0.3 to 1.0 eV from a metal with trapped electrons, 0.2 ± 0.1 from a hydride's metal and 0.1 ± 0.2 from an O beside a vacancy. Beside a charged defect that was alone, with no free carriers, the shifts would be roughly 0.2 eV higher for each positive charge and lower for each negative one, which can be 100% of them, and that isn't added. The few drawn atoms leave the zero of the shifts with a hole unsure by about 0.04 eV, or 8% of a shift of 0.5 eV. In five defects' cells, a cutoff of 600 eV or four k-points moved r²SCAN's shifts by at most 0.01 eV, or 2% of their mean size. Between gases, such shifts were within about 5% of those of PySCF with all electrons, though each metal had only two or three gases. No larger cell was tried, and no second code has repeated a film. Against hydroxyls' measured O 1s shifts in eight crystalline hydroxides and oxyhydroxides, r²SCAN's were 14% (0.16 eV) off on average, mostly too small, which passes our bar of 25%. LAK's and HSE06's were 12% off. In amorphous InGaZnO₄, ZnGa₂O₄ and ZnAl₂O₄, seven separations of O 1s from a metal's line, less the same in that metal's own oxide, were 92% (0.23 eV) off in r²SCAN, which misses that bar, though the sources themselves scatter by 0.1 to 0.3 eV. The shifts of metal–metal bonds in GaSe and InSe had the right sign and were 33% too small, but are too few for a test. No shift at a vacancy or a hydride was checked."], "members": [{"member": "cell 1, site 94, In 13 (4 O and 1 H)", "r²SCAN": 0.04, "LAK": 0.01, "HSE06": 0.01}, {"member": "cell 2, site 100, In 1 (5 O and 1 H)", "r²SCAN": -0.05, "LAK": -0.05, "HSE06": -0.08}, {"member": "cell 3, site 110, In 4 (4 O and 1 H)", "note": "Its form leaves a lasting rearrangement of the film.", "r²SCAN": 0.5, "LAK": 0.49}, {"member": "cell 4, site 136, In 17 (4 O and 1 H)", "note": "Its form leaves a lasting rearrangement of the film.", "r²SCAN": 0.24, "LAK": 0.27, "HSE06": 0.25}, {"member": "cell 5, site 92, In 12 (5 O and 1 H)", "r²SCAN": 0.07, "LAK": 0.09, "HSE06": 0.07}, {"member": "cell 7, site 105, In 20 (5 O and 1 H)", "note": "Its form relaxes to another structure in HSE06.", "r²SCAN": 0.23, "LAK": 0.26, "HSE06": 0.21}, {"member": "cell 7, site 126, In 17 (5 O and 1 H)", "r²SCAN": -0.06, "LAK": -0.03}, {"r²SCAN": 0.66, "LAK": 0.64, "HSE06": 0.74}, {"member": "cell 8, site 155, In 23 (3 O and 1 H)", "LAK": 0.08}]}]}